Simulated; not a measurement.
{"material": "Br in Ni at 500 K", "family": "solutes at the grain boundaries of a chip's metals", "design": {"metal": "Ni", "solute": "Br", "kelvin": 500}, "subject": "A solute's segregation to high-angle grain boundaries of a metal", "method": "The DFT code: r²SCAN with PAW at 420 eV and Gaussian smearing of 0.2 eV, extrapolated to none, with spin where the host is Ni, and a starting spin on solutes that may keep one. One solute lies in a cube of 108 atoms, or at one of three high-angle boundaries in a periodic bicrystal of 88 to 100. The learned potential PET-OMat (or PET-MAD, for O and F in Ni) picks up to four sites at each, and DFT relaxes them. The boundaries' widths, the harmonic vibrations and the thermal expansion come from such a potential. White and Coghlan's isotherm combines the sites. Each energy is corrected, from DFT's stress, for the strain that the cell would release if the grain could swell or the boundary widen. The boundary's stiffness is the potential's.", "check_against_measurements": {"summary": "Fourteen pairs, eleven in Cu or Ni and one each in Al, Pt and Nb, were compared with tracer diffusion, Auger spectra, microanalysis and boundary energies (among them Divinski and co-workers' on Ag, Bi, Ge and Ni in Cu), whose methods can differ by 0.3 eV, and by 0.9 for Fe in Cu. The change between two solutes, which was tested only in Cu and Ni, was 0.28 eV off, against 0.46 for predicting no change (in Cu alone, 0.27 against 0.34), with 17 of 18 large changes in the right direction, and our values were on average 0.2 eV too strong, and up to 0.5, or 0.7 for Co in Nb, a metal that isn't offered because one of our boundaries in it is unsound. The measured values were about 0.6 of ours, so the error grows with the strength, and none stronger than −1.1 eV was checked outside Fe. In Fe, which isn't offered, ten pairs did worse than predicting no change (0.55 against 0.35). Six more pairs, whose measurements are probably only bounds, came out 0.2 to 0.7 eV stronger than those, and nothing checks a solute in Ag, the deepest site or the added volume. The clean boundaries' energies, which the reports print, failed a check against hot metals (0.92 J/m² in Cu, against 0.63).", "properties": {"free energy of segregation to the boundaries": {"bar": "missed, with an error in a change of 0.28 eV on the fourteen pairs that we picked after seeing the measurements and before calculating, which is just at the bar and beats the 0.46 of predicting no change, and of 0.47 eV, with 12 of 18 large changes in the right direction, under the rules as first written, where predicting no change gives 0.39", "least_change_taken_as_resolved": "0.55 eV"}}, "failed": {"a clean boundary's energy": "an error in a change of 0.60 in the logarithm, against a bar of 0.30 and 0.50 for predicting no change"}}, "limits": "Three ordered boundaries stand for a polycrystal's. The sites fill independently, so solutes neither attract nor repel one another, beyond their own images 7 to 10 Å away. Whether the solute would dissolve or precipitate isn't tested. A site is set aside if the boundary rebuilds around it and stays so without the solute. In the small cell one grain can slide about 1 Å towards a solute. Such sites are kept, and their number is rough. A solute with no preference comes out near −0.05 eV, since the sites that are counted can make several monolayers. A solute with spin starts from one state in each cell, and no lower one is sought. In test cells of non-magnetic metals, of which only Cu's had a grain boundary, other starts lowered none by more than 0.13 eV, except Co in Au (0.7 eV).", "values": [{"property": "volume that one dissolved atom adds", "value": 8.072, "unit": "Å³"}, {"property": "free energy of segregation to the boundaries", "value": -1.239, "unit": "eV"}, {"property": "segregation energy at the deepest site that was calculated", "value": -1.439, "unit": "eV"}], "free_energy_of_segregation_eV_by_kelvin": {"400": -1.262, "500": -1.239, "600": -1.218, "700": -1.198, "800": -1.179, "900": -1.161}, "report": "Ni is fcc here, with a = 3.478 Å and a bulk modulus of 220 GPa, and is ferromagnetic, with 0.80 µB an atom.\nIn the grain, Br (in place of one Ni, 12 neighbours at 2.54 Å and the next at 3.49) changes the volume by +8.07 Å³, or +77% of one Ni atom's. The learned potential PET-OMat relaxed that cell, and r²SCAN relaxed it further.\nThe energy to move one Br from the grain to each site, without vibrations, so that a negative one attracts it. The learned potential PET-OMat picked and first relaxed these sites, and r²SCAN in the DFT code relaxed them further wherever its forces asked for that. A site's number names a place in that clean boundary, and is the same for every solute in this metal. Its count can take in other sites that are nearly alike.\n  Σ5(210) tilt, clean 1.42 J/m² at 0 K:\n    -1.44 eV, counted as 14.8 sites/nm² (in place of one Ni, 0.0 Å from site 1, with like sites only 2.18 Å apart, 10 neighbours at 2.22–2.82 Å and the next at 3.33)\n    -1.30 eV, counted as 7.4 sites/nm² (in place of one Ni, 0.4 Å from site 3, 12 neighbours at 2.40–2.87 Å and the next at 3.50)\n    -1.07 eV, counted as 7.4 sites/nm² (in place of one Ni, 0.5 Å from site 2, 5 neighbours at 2.36–2.45 Å and the next at 2.74)\n  Σ9(221) tilt, clean 1.30 J/m² at 0 K:\n    -1.14 eV, counted as 11.0 sites/nm² (in place of one Ni, 0.1 Å from site 1, with like sites only 2.46 Å apart, 10 neighbours at 2.36–2.55 Å and the next at 3.37)\n    -1.06 eV, counted as 11.0 sites/nm² (in place of one Ni, 0.1 Å from site 2, with like sites only 2.46 Å apart, 11 neighbours at 2.31–2.96 Å and the next at 3.38)\n    -0.74 eV, counted as 11.0 sites/nm² (in place of one Ni, 0.3 Å from site 4, with like sites only 2.46 Å apart, 11 neighbours at 2.38–2.82 Å and the next at 3.24)\n  Σ5(100) twist, clean 1.24 J/m² at 0 K:\n    -1.27 eV, counted as 26.4 sites/nm² (in place of one Ni, 0.2 Å from site 1, with like sites only 2.27 Å apart, 10 neighbours at 2.28–2.72 Å and the next at 3.19)\n    -1.09 eV, counted as 6.6 sites/nm² (in place of one Ni, 0.3 Å from site 2, 12 neighbours at 2.44–2.86 Å and the next at 3.37)\n    Sites set aside, since the metal stayed rebuilt in the potential once the solute was gone: 1.\nTo the three boundaries together, at 500 K and a quarter of a monolayer, the free energy of segregation is -1.24 eV. It would be -1.34 without the vibrations and thermal expansion, which are the learned potential's, on the structures that it relaxed.\nThe isotherm gives every solute a lone atom's energy, even on neighbouring sites. If only every second one could fill where like sites are marked as close, and no site but those listed, the free energy would be -1.21 eV.", "cells": [{"cell": "clean grain", "dft_version": "0.2.0", "k_mesh": [6, 6, 6], "energy_eV": -631290.782181443, "stress_GPa": [[-0.0694, 0.0, 0.0], [0.0, -0.0694, -0.0], [0.0, -0.0, -0.0694]], "total_site_moment_bohr_magnetons": 86.29, "start_made_by": "the ideal lattice", "start_angstrom": {"symbols": ["Ni", "Ni", "Ni", "Ni", "Ni", "Ni", "Ni", "Ni", "Ni", "Ni", "Ni", "Ni", "Ni", "Ni", "Ni", "Ni", "Ni", "Ni", "Ni", "Ni", "Ni", "Ni", "Ni", "Ni", "Ni", "Ni", "Ni", "Ni", "Ni", "Ni", "Ni", "Ni", "Ni", "Ni", "Ni", "Ni", "Ni", "Ni", "Ni", "Ni", "Ni", "Ni", "Ni", "Ni", "Ni", "Ni", "Ni", "Ni", "Ni", "Ni", "Ni", "Ni", "Ni", "Ni", "Ni", "Ni", "Ni", "Ni", "Ni", "Ni", "Ni", "Ni", "Ni", "Ni", "Ni", "Ni", "Ni", "Ni", "Ni", "Ni", "Ni", "Ni", "Ni", "Ni", "Ni", "Ni", "Ni", "Ni", "Ni", "Ni", "Ni", "Ni", "Ni", "Ni", "Ni", "Ni", "Ni", "Ni", "Ni", "Ni", "Ni", "Ni", "Ni", "Ni", "Ni", "Ni", "Ni", "Ni", "Ni", "Ni", "Ni", "Ni", "Ni", "Ni", "Ni", "Ni", "Ni", "Ni"], "cell": [[10.4352, 0.0, 0.0], [0.0, 10.4352, 0.0], [0.0, 0.0, 10.4352]], "positions": [[0.0, 0.0, 0.0], [0.0, 1.7392, 1.7392], [1.7392, 0.0, 1.7392], [1.7392, 1.7392, 0.0], [0.0, 0.0, 3.4784], [0.0, 1.7392, 5.2176], [1.7392, 0.0, 5.2176], [1.7392, 1.7392, 3.4784], [0.0, 0.0, 6.9568], [0.0, 1.7392, 8.696], [1.7392, 0.0, 8.696], [1.7392, 1.7392, 6.9568], [0.0, 3.4784, 0.0], [0.0, 5.2176, 1.7392], [1.7392, 3.4784, 1.7392], [1.7392, 5.2176, 0.0], [0.0, 3.4784, 3.4784], [0.0, 5.2176, 5.2176], [1.7392, 3.4784, 5.2176], [1.7392, 5.2176, 3.4784], [0.0, 3.4784, 6.9568], [0.0, 5.2176, 8.696], [1.7392, 3.4784, 8.696], [1.7392, 5.2176, 6.9568], [0.0, 6.9568, 0.0], [0.0, 8.696, 1.7392], [1.7392, 6.9568, 1.7392], [1.7392, 8.696, 0.0], [0.0, 6.9568, 3.4784], [0.0, 8.696, 5.2176], [1.7392, 6.9568, 5.2176], [1.7392, 8.696, 3.4784], [0.0, 6.9568, 6.9568], [0.0, 8.696, 8.696], [1.7392, 6.9568, 8.696], [1.7392, 8.696, 6.9568], [3.4784, 0.0, 0.0], [3.4784, 1.7392, 1.7392], [5.2176, 0.0, 1.7392], [5.2176, 1.7392, 0.0], [3.4784, 0.0, 3.4784], [3.4784, 1.7392, 5.2176], [5.2176, 0.0, 5.2176], [5.2176, 1.7392, 3.4784], [3.4784, 0.0, 6.9568], [3.4784, 1.7392, 8.696], [5.2176, 0.0, 8.696], [5.2176, 1.7392, 6.9568], [3.4784, 3.4784, 0.0], [3.4784, 5.2176, 1.7392], [5.2176, 3.4784, 1.7392], [5.2176, 5.2176, 0.0], [3.4784, 3.4784, 3.4784], [3.4784, 5.2176, 5.2176], [5.2176, 3.4784, 5.2176], [5.2176, 5.2176, 3.4784], [3.4784, 3.4784, 6.9568], [3.4784, 5.2176, 8.696], [5.2176, 3.4784, 8.696], [5.2176, 5.2176, 6.9568], [3.4784, 6.9568, 0.0], [3.4784, 8.696, 1.7392], [5.2176, 6.9568, 1.7392], [5.2176, 8.696, 0.0], [3.4784, 6.9568, 3.4784], [3.4784, 8.696, 5.2176], [5.2176, 6.9568, 5.2176], [5.2176, 8.696, 3.4784], [3.4784, 6.9568, 6.9568], [3.4784, 8.696, 8.696], [5.2176, 6.9568, 8.696], [5.2176, 8.696, 6.9568], [6.9568, 0.0, 0.0], [6.9568, 1.7392, 1.7392], [8.696, 0.0, 1.7392], [8.696, 1.7392, 0.0], [6.9568, 0.0, 3.4784], [6.9568, 1.7392, 5.2176], [8.696, 0.0, 5.2176], [8.696, 1.7392, 3.4784], [6.9568, 0.0, 6.9568], [6.9568, 1.7392, 8.696], [8.696, 0.0, 8.696], [8.696, 1.7392, 6.9568], [6.9568, 3.4784, 0.0], [6.9568, 5.2176, 1.7392], [8.696, 3.4784, 1.7392], [8.696, 5.2176, 0.0], [6.9568, 3.4784, 3.4784], [6.9568, 5.2176, 5.2176], [8.696, 3.4784, 5.2176], [8.696, 5.2176, 3.4784], [6.9568, 3.4784, 6.9568], [6.9568, 5.2176, 8.696], [8.696, 3.4784, 8.696], [8.696, 5.2176, 6.9568], [6.9568, 6.9568, 0.0], [6.9568, 8.696, 1.7392], [8.696, 6.9568, 1.7392], [8.696, 8.696, 0.0], [6.9568, 6.9568, 3.4784], [6.9568, 8.696, 5.2176], [8.696, 6.9568, 5.2176], [8.696, 8.696, 3.4784], [6.9568, 6.9568, 6.9568], [6.9568, 8.696, 8.696], [8.696, 6.9568, 8.696], [8.696, 8.696, 6.9568]]}, "relaxed_by_dft_angstrom": {"symbols": ["Ni", "Ni", "Ni", "Ni", "Ni", "Ni", "Ni", "Ni", "Ni", "Ni", "Ni", "Ni", "Ni", "Ni", "Ni", "Ni", "Ni", "Ni", "Ni", "Ni", "Ni", "Ni", "Ni", "Ni", "Ni", "Ni", "Ni", "Ni", "Ni", "Ni", "Ni", "Ni", "Ni", "Ni", "Ni", "Ni", "Ni", "Ni", "Ni", "Ni", "Ni", "Ni", "Ni", "Ni", "Ni", "Ni", "Ni", "Ni", "Ni", "Ni", "Ni", "Ni", "Ni", "Ni", "Ni", "Ni", "Ni", "Ni", "Ni", "Ni", "Ni", "Ni", "Ni", "Ni", "Ni", "Ni", "Ni", "Ni", "Ni", "Ni", "Ni", "Ni", "Ni", "Ni", "Ni", "Ni", "Ni", "Ni", "Ni", "Ni", "Ni", "Ni", "Ni", "Ni", "Ni", "Ni", "Ni", "Ni", "Ni", "Ni", "Ni", "Ni", "Ni", "Ni", "Ni", "Ni", "Ni", "Ni", "Ni", "Ni", "Ni", "Ni", "Ni", "Ni", "Ni", "Ni", "Ni", "Ni"], "cell": [[10.4352, 0.0, 0.0], [0.0, 10.4352, 0.0], [0.0, 0.0, 10.4352]], "positions": [[-0.0, -0.0, -0.0], [-0.0, 1.7392, 1.7392], [1.7392, -0.0, 1.7392], [1.7392, 1.7392, -0.0], [-0.0, -0.0, 3.4784], [-0.0, 1.7392, 5.2176], [1.7392, -0.0, 5.2176], [1.7392, 1.7392, 3.4784], [-0.0, -0.0, 6.9568], [-0.0, 1.7392, 8.696], [1.7392, -0.0, 8.696], [1.7392, 1.7392, 6.9568], [-0.0, 3.4784, -0.0], [-0.0, 5.2176, 1.7392], [1.7392, 3.4784, 1.7392], [1.7392, 5.2176, -0.0], [-0.0, 3.4784, 3.4784], [-0.0, 5.2176, 5.2176], [1.7392, 3.4784, 5.2176], [1.7392, 5.2176, 3.4784], [-0.0, 3.4784, 6.9568], [-0.0, 5.2176, 8.696], [1.7392, 3.4784, 8.696], [1.7392, 5.2176, 6.9568], [-0.0, 6.9568, -0.0], [-0.0, 8.696, 1.7392], [1.7392, 6.9568, 1.7392], [1.7392, 8.696, -0.0], [-0.0, 6.9568, 3.4784], [-0.0, 8.696, 5.2176], [1.7392, 6.9568, 5.2176], [1.7392, 8.696, 3.4784], [-0.0, 6.9568, 6.9568], [-0.0, 8.696, 8.696], [1.7392, 6.9568, 8.696], [1.7392, 8.696, 6.9568], [3.4784, -0.0, -0.0], [3.4784, 1.7392, 1.7392], [5.2176, -0.0, 1.7392], [5.2176, 1.7392, -0.0], [3.4784, -0.0, 3.4784], [3.4784, 1.7392, 5.2176], [5.2176, -0.0, 5.2176], [5.2176, 1.7392, 3.4784], [3.4784, -0.0, 6.9568], [3.4784, 1.7392, 8.696], [5.2176, -0.0, 8.696], [5.2176, 1.7392, 6.9568], [3.4784, 3.4784, -0.0], [3.4784, 5.2176, 1.7392], [5.2176, 3.4784, 1.7392], [5.2176, 5.2176, -0.0], [3.4784, 3.4784, 3.4784], [3.4784, 5.2176, 5.2176], [5.2176, 3.4784, 5.2176], [5.2176, 5.2176, 3.4784], [3.4784, 3.4784, 6.9568], [3.4784, 5.2176, 8.696], [5.2176, 3.4784, 8.696], [5.2176, 5.2176, 6.9568], [3.4784, 6.9568, -0.0], [3.4784, 8.696, 1.7392], [5.2176, 6.9568, 1.7392], [5.2176, 8.696, -0.0], [3.4784, 6.9568, 3.4784], [3.4784, 8.696, 5.2176], [5.2176, 6.9568, 5.2176], [5.2176, 8.696, 3.4784], [3.4784, 6.9568, 6.9568], [3.4784, 8.696, 8.696], [5.2176, 6.9568, 8.696], [5.2176, 8.696, 6.9568], [6.9568, -0.0, -0.0], [6.9568, 1.7392, 1.7392], [8.696, -0.0, 1.7392], [8.696, 1.7392, -0.0], [6.9568, -0.0, 3.4784], [6.9568, 1.7392, 5.2176], [8.696, -0.0, 5.2176], [8.696, 1.7392, 3.4784], [6.9568, -0.0, 6.9568], [6.9568, 1.7392, 8.696], [8.696, -0.0, 8.696], [8.696, 1.7392, 6.9568], [6.9568, 3.4784, -0.0], [6.9568, 5.2176, 1.7392], [8.696, 3.4784, 1.7392], [8.696, 5.2176, -0.0], [6.9568, 3.4784, 3.4784], [6.9568, 5.2176, 5.2176], [8.696, 3.4784, 5.2176], [8.696, 5.2176, 3.4784], [6.9568, 3.4784, 6.9568], [6.9568, 5.2176, 8.696], [8.696, 3.4784, 8.696], [8.696, 5.2176, 6.9568], [6.9568, 6.9568, -0.0], [6.9568, 8.696, 1.7392], [8.696, 6.9568, 1.7392], [8.696, 8.696, -0.0], [6.9568, 6.9568, 3.4784], [6.9568, 8.696, 5.2176], [8.696, 6.9568, 5.2176], [8.696, 8.696, 3.4784], [6.9568, 6.9568, 6.9568], [6.9568, 8.696, 8.696], [8.696, 6.9568, 8.696], [8.696, 8.696, 6.9568]]}}, {"cell": "grain with one Br", "site": "in place of one Ni, 12 neighbours at 2.54 Å and the next at 3.49", "energy_from_the_grain_eV": 0.0, "dft_version": "0.2.0", "k_mesh": [6, 6, 6], "energy_eV": -628235.2057936, "stress_GPa": [[-1.6337, -0.0, -0.0], [-0.0, -1.6337, -0.0], [-0.0, -0.0, -1.6337]], "total_site_moment_bohr_magnetons": 84.37, "start_made_by": "relaxation in the learned potential PET-OMat", "start_angstrom": {"symbols": ["Br", "Ni", "Ni", "Ni", "Ni", "Ni", "Ni", "Ni", "Ni", "Ni", "Ni", "Ni", "Ni", "Ni", "Ni", "Ni", "Ni", "Ni", "Ni", "Ni", "Ni", "Ni", "Ni", "Ni", "Ni", "Ni", "Ni", "Ni", "Ni", "Ni", "Ni", "Ni", "Ni", "Ni", "Ni", "Ni", "Ni", "Ni", "Ni", "Ni", "Ni", "Ni", "Ni", "Ni", "Ni", "Ni", "Ni", "Ni", "Ni", "Ni", "Ni", "Ni", "Ni", "Ni", "Ni", "Ni", "Ni", "Ni", "Ni", "Ni", "Ni", "Ni", "Ni", "Ni", "Ni", "Ni", "Ni", "Ni", "Ni", "Ni", "Ni", "Ni", "Ni", "Ni", "Ni", "Ni", "Ni", "Ni", "Ni", "Ni", "Ni", "Ni", "Ni", "Ni", "Ni", "Ni", "Ni", "Ni", "Ni", "Ni", "Ni", "Ni", "Ni", "Ni", "Ni", "Ni", "Ni", "Ni", "Ni", "Ni", "Ni", "Ni", "Ni", "Ni", "Ni", "Ni", "Ni", "Ni"], "cell": [[10.4352, 0.0, 0.0], [0.0, 10.4352, 0.0], [0.0, 0.0, 10.4352]], "positions": [[0.001142, 0.002503, 0.005775], [0.001142, 1.793374, 1.796646], [1.792012, 0.002503, 1.796646], [1.792012, 1.793374, 0.005775], [0.001142, 0.002503, 3.493058], [0.001142, 1.745784, 5.223375], [1.744423, 0.002503, 5.223375], [1.747943, 1.749305, 3.495533], [0.001142, 0.002503, 6.953692], [0.001142, 1.793374, 8.650104], [1.792012, 0.002503, 8.650104], [1.747943, 1.749305, 6.951217], [0.001142, 3.489786, 0.005775], [0.001142, 5.220103, 1.749056], [1.747943, 3.492261, 1.752577], [1.744423, 5.220103, 0.005775], [0.001142, 3.496038, 3.49931], [0.001142, 5.220103, 5.223375], [1.745469, 3.484784, 5.223375], [1.745469, 5.220103, 3.488056], [0.001142, 3.496038, 6.94744], [0.001142, 5.220103, 8.697694], [1.747943, 3.492261, 8.694173], [1.745469, 5.220103, 6.958694], [0.001142, 6.95042, 0.005775], [0.001142, 8.646832, 1.796646], [1.747943, 6.947945, 1.752577], [1.792012, 8.646832, 0.005775], [0.001142, 6.944168, 3.49931], [0.001142, 8.694422, 5.223375], [1.745469, 6.955422, 5.223375], [1.747943, 8.690901, 3.495533], [0.001142, 6.944168, 6.94744], [0.001142, 8.646832, 8.650104], [1.747943, 6.947945, 8.694173], [1.747943, 8.690901, 6.951217], [3.488424, 0.002503, 0.005775], [3.4909, 1.749305, 1.752577], [5.218742, 0.002503, 1.749056], [5.218742, 1.745784, 0.005775], [3.494676, 0.002503, 3.49931], [3.483423, 1.746831, 5.223375], [5.218742, 0.002503, 5.223375], [5.218742, 1.746831, 3.488056], [3.494676, 0.002503, 6.94744], [3.4909, 1.749305, 8.694173], [5.218742, 0.002503, 8.697694], [5.218742, 1.746831, 6.958694], [3.494676, 3.496038, 0.005775], [3.483423, 5.220103, 1.750103], [5.218742, 3.484784, 1.750103], [5.218742, 5.220103, 0.005775], [3.483074, 3.484435, 3.487707], [3.482431, 5.220103, 5.223375], [5.218742, 3.483793, 5.223375], [5.218742, 5.220103, 3.487065], [3.483074, 3.484435, 6.959043], [3.483423, 5.220103, 8.696647], [5.218742, 3.484784, 8.696647], [5.218742, 5.220103, 6.959685], [3.494676, 6.944168, 0.005775], [3.4909, 8.690901, 1.752577], [5.218742, 6.955422, 1.750103], [5.218742, 8.694422, 0.005775], [3.483074, 6.955771, 3.487707], [3.483423, 8.693375, 5.223375], [5.218742, 6.956413, 5.223375], [5.218742, 8.693375, 3.488056], [3.483074, 6.955771, 6.959043], [3.4909, 8.690901, 8.694173], [5.218742, 6.955422, 8.696647], [5.218742, 8.693375, 6.958694], [6.949059, 0.002503, 0.005775], [6.946583, 1.749305, 1.752577], [8.645471, 0.002503, 1.796646], [8.645471, 1.793374, 0.005775], [6.942807, 0.002503, 3.49931], [6.95406, 1.746831, 5.223375], [8.69306, 0.002503, 5.223375], [8.68954, 1.749305, 3.495533], [6.942807, 0.002503, 6.94744], [6.946583, 1.749305, 8.694173], [8.645471, 0.002503, 8.650104], [8.68954, 1.749305, 6.951217], [6.942807, 3.496038, 0.005775], [6.95406, 5.220103, 1.750103], [8.68954, 3.492261, 1.752577], [8.69306, 5.220103, 0.005775], [6.954409, 3.484435, 3.487707], [6.955052, 5.220103, 5.223375], [8.692014, 3.484784, 5.223375], [8.692014, 5.220103, 3.488056], [6.954409, 3.484435, 6.959043], [6.95406, 5.220103, 8.696647], [8.68954, 3.492261, 8.694173], [8.692014, 5.220103, 6.958694], [6.942807, 6.944168, 0.005775], [6.946583, 8.690901, 1.752577], [8.68954, 6.947945, 1.752577], [8.645471, 8.646832, 0.005775], [6.954409, 6.955771, 3.487707], [6.95406, 8.693375, 5.223375], [8.692014, 6.955422, 5.223375], [8.68954, 8.690901, 3.495533], [6.954409, 6.955771, 6.959043], [6.946583, 8.690901, 8.694173], [8.68954, 6.947945, 8.694173], [8.68954, 8.690901, 6.951217]]}, "relaxed_by_dft_angstrom": {"symbols": ["Br", "Ni", "Ni", "Ni", "Ni", "Ni", "Ni", "Ni", "Ni", "Ni", "Ni", "Ni", "Ni", "Ni", "Ni", "Ni", "Ni", "Ni", "Ni", "Ni", "Ni", "Ni", "Ni", "Ni", "Ni", "Ni", "Ni", "Ni", "Ni", "Ni", "Ni", "Ni", "Ni", "Ni", "Ni", "Ni", "Ni", "Ni", "Ni", "Ni", "Ni", "Ni", "Ni", "Ni", "Ni", "Ni", "Ni", "Ni", "Ni", "Ni", "Ni", "Ni", "Ni", "Ni", "Ni", "Ni", "Ni", "Ni", "Ni", "Ni", "Ni", "Ni", "Ni", "Ni", "Ni", "Ni", "Ni", "Ni", "Ni", "Ni", "Ni", "Ni", "Ni", "Ni", "Ni", "Ni", "Ni", "Ni", "Ni", "Ni", "Ni", "Ni", "Ni", "Ni", "Ni", "Ni", "Ni", "Ni", "Ni", "Ni", "Ni", "Ni", "Ni", "Ni", "Ni", "Ni", "Ni", "Ni", "Ni", "Ni", "Ni", "Ni", "Ni", "Ni", "Ni", "Ni", "Ni", "Ni"], "cell": [[10.4352, 0.0, 0.0], [0.0, 10.4352, 0.0], [0.0, 0.0, 10.4352]], "positions": [[0.001142, 0.002503, 0.005775], [0.001142, 1.797738, 1.80101], [1.796376, 0.002503, 1.80101], [1.796376, 1.797738, 0.005775], [0.001142, 0.002503, 3.495007], [0.001142, 1.745573, 5.223375], [1.744212, 0.002503, 5.223375], [1.748079, 1.749441, 3.496202], [0.001142, 0.002503, 6.951743], [0.001142, 1.797738, 8.64574], [1.796376, 0.002503, 8.64574], [1.748079, 1.749441, 6.950548], [0.001142, 3.491735, 0.005775], [0.001142, 5.220103, 1.748845], [1.748079, 3.49293, 1.752713], [1.744212, 5.220103, 0.005775], [0.001142, 3.498376, 3.501648], [0.001142, 5.220103, 5.223375], [1.747107, 3.4844, 5.223375], [1.747107, 5.220103, 3.487672], [0.001142, 3.498376, 6.945102], [0.001142, 5.220103, 8.697905], [1.748079, 3.49293, 8.694037], [1.747107, 5.220103, 6.959078], [0.001142, 6.948471, 0.005775], [0.001142, 8.642468, 1.80101], [1.748079, 6.947276, 1.752713], [1.796376, 8.642468, 0.005775], [0.001142, 6.94183, 3.501648], [0.001142, 8.694633, 5.223375], [1.747107, 6.955806, 5.223375], [1.748079, 8.690765, 3.496202], [0.001142, 6.94183, 6.945102], [0.001142, 8.642468, 8.64574], [1.748079, 6.947276, 8.694037], [1.748079, 8.690765, 6.950548], [3.490374, 0.002503, 0.005775], [3.491568, 1.749441, 1.752713], [5.218742, 0.002503, 1.748845], [5.218742, 1.745573, 0.005775], [3.497014, 0.002503, 3.501648], [3.483039, 1.748469, 5.223375], [5.218742, 0.002503, 5.223375], [5.218742, 1.748469, 3.487672], [3.497014, 0.002503, 6.945102], [3.491568, 1.749441, 8.694037], [5.218742, 0.002503, 8.697905], [5.218742, 1.748469, 6.959078], [3.497014, 3.498376, 0.005775], [3.483039, 5.220103, 1.751741], [5.218742, 3.4844, 1.751741], [5.218742, 5.220103, 0.005775], [3.483826, 3.485187, 3.488459], [3.482516, 5.220103, 5.223375], [5.218742, 3.483877, 5.223375], [5.218742, 5.220103, 3.487149], [3.483826, 3.485187, 6.958291], [3.483039, 5.220103, 8.695009], [5.218742, 3.4844, 8.695009], [5.218742, 5.220103, 6.959601], [3.497014, 6.94183, 0.005775], [3.491568, 8.690765, 1.752713], [5.218742, 6.955806, 1.751741], [5.218742, 8.694633, 0.005775], [3.483826, 6.955019, 3.488459], [3.483039, 8.691737, 5.223375], [5.218742, 6.956329, 5.223375], [5.218742, 8.691737, 3.487672], [3.483826, 6.955019, 6.958291], [3.491568, 8.690765, 8.694037], [5.218742, 6.955806, 8.695009], [5.218742, 8.691737, 6.959078], [6.94711, 0.002503, 0.005775], [6.945915, 1.749441, 1.752713], [8.641107, 0.002503, 1.80101], [8.641107, 1.797738, 0.005775], [6.940469, 0.002503, 3.501648], [6.954444, 1.748469, 5.223375], [8.693272, 0.002503, 5.223375], [8.689404, 1.749441, 3.496202], [6.940469, 0.002503, 6.945102], [6.945915, 1.749441, 8.694037], [8.641107, 0.002503, 8.64574], [8.689404, 1.749441, 6.950548], [6.940469, 3.498376, 0.005775], [6.954444, 5.220103, 1.751741], [8.689404, 3.49293, 1.752713], [8.693272, 5.220103, 0.005775], [6.953657, 3.485187, 3.488459], [6.954968, 5.220103, 5.223375], [8.690376, 3.4844, 5.223375], [8.690376, 5.220103, 3.487672], [6.953657, 3.485187, 6.958291], [6.954444, 5.220103, 8.695009], [8.689404, 3.49293, 8.694037], [8.690376, 5.220103, 6.959078], [6.940469, 6.94183, 0.005775], [6.945915, 8.690765, 1.752713], [8.689404, 6.947276, 1.752713], [8.641107, 8.642468, 0.005775], [6.953657, 6.955019, 3.488459], [6.954444, 8.691737, 5.223375], [8.690376, 6.955806, 5.223375], [8.689404, 8.690765, 3.496202], [6.953657, 6.955019, 6.958291], [6.945915, 8.690765, 8.694037], [8.689404, 6.947276, 8.694037], [8.689404, 8.690765, 6.950548]]}}, {"cell": "clean Σ5(210) tilt boundary", "dft_version": "0.2.0", "k_mesh": [5, 4, 2], "energy_eV": -514375.4687607335, "stress_GPa": [[2.1371, 0.0001, -0.1348], [0.0001, 3.2277, -0.0637], [-0.1348, -0.0637, -0.5934]], "total_site_moment_bohr_magnetons": 72.12, "start_made_by": "relaxation in the learned potential PET-OMat", "start_angstrom": {"symbols": ["Ni", "Ni", "Ni", "Ni", "Ni", "Ni", "Ni", "Ni", "Ni", "Ni", "Ni", "Ni", "Ni", "Ni", "Ni", "Ni", "Ni", "Ni", "Ni", "Ni", "Ni", "Ni", "Ni", "Ni", "Ni", "Ni", "Ni", "Ni", "Ni", "Ni", "Ni", "Ni", "Ni", "Ni", "Ni", "Ni", "Ni", "Ni", "Ni", "Ni", "Ni", "Ni", "Ni", "Ni", "Ni", "Ni", "Ni", "Ni", "Ni", "Ni", "Ni", "Ni", "Ni", "Ni", "Ni", "Ni", "Ni", "Ni", "Ni", "Ni", "Ni", "Ni", "Ni", "Ni", "Ni", "Ni", "Ni", "Ni", "Ni", "Ni", "Ni", "Ni", "Ni", "Ni", "Ni", "Ni", "Ni", "Ni", "Ni", "Ni", "Ni", "Ni", "Ni", "Ni", "Ni", "Ni", "Ni", "Ni"], "cell": [[6.9568, 0.0, 0.0], [0.0, 7.777939, -0.0], [-0.028987, 1.490772, 17.769768]], "positions": [[1.725689, 1.976491, 14.00694], [3.465594, 3.524766, 14.529342], [1.725414, 5.067471, 15.390601], [1.724205, 2.766764, 16.230009], [3.46329, 4.294978, 16.908952], [6.940482, 1.99427, 17.748361], [1.750888, 2.046204, 0.839851], [3.490792, 3.594479, 1.362253], [3.485547, 1.214253, 2.464736], [1.741833, 2.018969, 4.109696], [1.741341, 7.460923, 3.548519], [6.948535, 8.245686, 12.904457], [1.735941, 1.999016, 11.820674], [3.474649, 3.552001, 11.259497], [3.475516, 1.204352, 10.425096], [1.737266, 2.798121, 9.601908], [1.737673, 8.230225, 8.861344], [3.477462, 2.002513, 8.084547], [1.73902, 3.568457, 7.284646], [1.739609, 1.229714, 6.507849], [3.479215, 2.772849, 5.767285], [3.480165, 0.477648, 4.944097], [3.464889, 5.86546, 14.00694], [5.204794, 7.413736, 14.529342], [3.464614, 8.956441, 15.390601], [3.463405, 6.655733, 16.230009], [5.20249, 8.183947, 16.908952], [1.722882, 5.88324, 17.748361], [3.490088, 5.935173, 0.839851], [5.229992, 7.483448, 1.362253], [5.224747, 5.103223, 2.464736], [3.481033, 5.907939, 4.109696], [3.480541, 3.571954, 3.548519], [1.730935, 4.356716, 12.904457], [3.475141, 5.887986, 11.820674], [5.213849, 7.44097, 11.259497], [5.214716, 5.093322, 10.425096], [3.476466, 6.68709, 9.601908], [3.476873, 4.341256, 8.861344], [5.216662, 5.891482, 8.084547], [3.47822, 7.457426, 7.284646], [3.478809, 5.118683, 6.507849], [5.218415, 6.661819, 5.767285], [5.219365, 4.366617, 4.944097], [5.204089, 1.976491, 14.00694], [6.943994, 3.524766, 14.529342], [5.203814, 5.067471, 15.390601], [5.202605, 2.766764, 16.230009], [6.94169, 4.294978, 16.908952], [3.462082, 1.99427, 17.748361], [5.229288, 2.046204, 0.839851], [6.969192, 3.594479, 1.362253], [6.963947, 1.214253, 2.464736], [5.220233, 2.018969, 4.109696], [5.219741, 7.460923, 3.548519], [3.470135, 8.245686, 12.904457], [5.214341, 1.999016, 11.820674], [6.953049, 3.552001, 11.259497], [6.953916, 1.204352, 10.425096], [5.215666, 2.798121, 9.601908], [5.216073, 8.230225, 8.861344], [6.955862, 2.002513, 8.084547], [5.21742, 3.568457, 7.284646], [5.218009, 1.229714, 6.507849], [6.957615, 2.772849, 5.767285], [6.958565, 0.477648, 4.944097], [6.943289, 5.86546, 14.00694], [1.726394, 7.413736, 14.529342], [6.943014, 8.956441, 15.390601], [6.941805, 6.655733, 16.230009], [1.72409, 8.183947, 16.908952], [5.201282, 5.88324, 17.748361], [6.968488, 5.935173, 0.839851], [1.751592, 7.483448, 1.362253], [1.746347, 5.103223, 2.464736], [6.959433, 5.907939, 4.109696], [6.958941, 3.571954, 3.548519], [5.209335, 4.356716, 12.904457], [6.953541, 5.887986, 11.820674], [1.735449, 7.44097, 11.259497], [1.736316, 5.093322, 10.425096], [6.954866, 6.68709, 9.601908], [6.955273, 4.341256, 8.861344], [1.738262, 5.891482, 8.084547], [6.95662, 7.457426, 7.284646], [6.957209, 5.118683, 6.507849], [1.740015, 6.661819, 5.767285], [1.740965, 4.366617, 4.944097]]}, "relaxed_by_dft_angstrom": {"symbols": ["Ni", "Ni", "Ni", "Ni", "Ni", "Ni", "Ni", "Ni", "Ni", "Ni", "Ni", "Ni", "Ni", "Ni", "Ni", "Ni", "Ni", "Ni", "Ni", "Ni", "Ni", "Ni", "Ni", "Ni", "Ni", "Ni", "Ni", "Ni", "Ni", "Ni", "Ni", "Ni", "Ni", "Ni", "Ni", "Ni", "Ni", "Ni", "Ni", "Ni", "Ni", "Ni", "Ni", "Ni", "Ni", "Ni", "Ni", "Ni", "Ni", "Ni", "Ni", "Ni", "Ni", "Ni", "Ni", "Ni", "Ni", "Ni", "Ni", "Ni", "Ni", "Ni", "Ni", "Ni", "Ni", "Ni", "Ni", "Ni", "Ni", "Ni", "Ni", "Ni", "Ni", "Ni", "Ni", "Ni", "Ni", "Ni", "Ni", "Ni", "Ni", "Ni", "Ni", "Ni", "Ni", "Ni", "Ni", "Ni"], "cell": [[6.9568, 0.0, 0.0], [0.0, 7.777939, 0.0], [-0.028987, 1.490772, 17.769768]], "positions": [[1.725985, 1.972552, 14.000252], [3.465675, 3.532944, 14.53777], [1.725301, 5.07047, 15.395501], [1.724402, 2.764962, 16.223142], [3.463093, 4.296779, 16.915819], [6.940594, 1.991271, 17.74346], [1.750807, 2.038026, 0.831423], [3.490496, 3.598417, 1.368941], [3.485881, 1.221099, 2.466996], [1.742325, 2.009432, 4.12137], [1.741879, 7.462393, 3.549347], [6.948201, 8.238841, 12.902197], [1.735403, 1.997546, 11.819846], [3.474157, 3.561537, 11.247823], [3.475233, 1.210341, 10.416541], [1.736974, 2.797215, 9.600503], [1.737571, 8.229402, 8.856808], [3.477402, 2.004237, 8.085435], [1.739079, 3.566733, 7.283758], [1.739711, 1.230537, 6.512385], [3.479508, 2.773755, 5.76869], [3.480449, 0.471659, 4.952652], [3.465185, 5.861522, 14.000252], [5.204875, 7.421913, 14.53777], [3.464501, 8.95944, 15.395501], [3.463602, 6.653932, 16.223142], [5.202293, 8.185749, 16.915819], [1.722994, 5.880241, 17.74346], [3.490007, 5.926995, 0.831423], [5.229696, 7.487387, 1.368941], [5.225081, 5.110068, 2.466996], [3.481525, 5.898402, 4.12137], [3.481079, 3.573424, 3.549347], [1.730601, 4.349871, 12.902197], [3.474603, 5.886515, 11.819846], [5.213357, 7.450507, 11.247823], [5.214433, 5.09931, 10.416541], [3.476174, 6.686184, 9.600503], [3.476771, 4.340433, 8.856808], [5.216602, 5.893207, 8.085435], [3.478279, 7.455702, 7.283758], [3.478911, 5.119506, 6.512385], [5.218708, 6.662724, 5.76869], [5.219649, 4.360629, 4.952652], [5.204385, 1.972552, 14.000252], [6.944075, 3.532944, 14.53777], [5.203701, 5.07047, 15.395501], [5.202802, 2.764962, 16.223142], [6.941493, 4.296779, 16.915819], [3.462194, 1.991271, 17.74346], [5.229207, 2.038026, 0.831423], [6.968896, 3.598417, 1.368941], [6.964281, 1.221099, 2.466996], [5.220725, 2.009432, 4.12137], [5.220279, 7.462393, 3.549347], [3.469801, 8.238841, 12.902197], [5.213803, 1.997546, 11.819846], [6.952557, 3.561537, 11.247823], [6.953633, 1.210341, 10.416541], [5.215374, 2.797215, 9.600503], [5.215971, 8.229402, 8.856808], [6.955802, 2.004237, 8.085435], [5.217479, 3.566733, 7.283758], [5.218111, 1.230537, 6.512385], [6.957908, 2.773755, 5.76869], [6.958849, 0.471659, 4.952652], [6.943585, 5.861522, 14.000252], [1.726475, 7.421913, 14.53777], [6.942901, 8.95944, 15.395501], [6.942002, 6.653932, 16.223142], [1.723893, 8.185749, 16.915819], [5.201394, 5.880241, 17.74346], [6.968407, 5.926995, 0.831423], [1.751296, 7.487387, 1.368941], [1.746681, 5.110068, 2.466996], [6.959925, 5.898402, 4.12137], [6.959479, 3.573424, 3.549347], [5.209001, 4.349871, 12.902197], [6.953003, 5.886515, 11.819846], [1.734957, 7.450507, 11.247823], [1.736033, 5.09931, 10.416541], [6.954574, 6.686184, 9.600503], [6.955171, 4.340433, 8.856808], [1.738202, 5.893207, 8.085435], [6.956679, 7.455702, 7.283758], [6.957311, 5.119506, 6.512385], [1.740308, 6.662724, 5.76869], [1.741249, 4.360629, 4.952652]]}}, {"cell": "Σ5(210) tilt boundary with one Br", "site": "in place of one Ni, 0.0 Å from site 1, with like sites only 2.18 Å apart, 10 neighbours at 2.22–2.82 Å and the next at 3.33", "energy_from_the_grain_eV": -1.439, "dft_version": "0.2.0", "k_mesh": [5, 4, 2], "energy_eV": -511321.3389977228, "stress_GPa": [[0.6052, -0.0048, -0.1212], [-0.0048, 1.3645, -0.1073], [-0.1212, -0.1073, -2.3136]], "total_site_moment_bohr_magnetons": 70.01, "start_made_by": "relaxation in the learned potential PET-OMat", "start_angstrom": {"symbols": ["Ni", "Ni", "Ni", "Ni", "Ni", "Ni", "Ni", "Ni", "Ni", "Ni", "Ni", "Ni", "Ni", "Ni", "Ni", "Ni", "Ni", "Ni", "Ni", "Ni", "Ni", "Ni", "Ni", "Ni", "Ni", "Ni", "Ni", "Ni", "Ni", "Ni", "Ni", "Ni", "Ni", "Ni", "Ni", "Ni", "Ni", "Ni", "Ni", "Ni", "Ni", "Ni", "Ni", "Ni", "Ni", "Ni", "Ni", "Ni", "Ni", "Ni", "Ni", "Br", "Ni", "Ni", "Ni", "Ni", "Ni", "Ni", "Ni", "Ni", "Ni", "Ni", "Ni", "Ni", "Ni", "Ni", "Ni", "Ni", "Ni", "Ni", "Ni", "Ni", "Ni", "Ni", "Ni", "Ni", "Ni", "Ni", "Ni", "Ni", "Ni", "Ni", "Ni", "Ni", "Ni", "Ni", "Ni", "Ni"], "cell": [[6.9568, 0.0, 0.0], [0.0, 7.777939, 0.0], [-0.028987, 1.490772, 17.769768]], "positions": [[1.729286, 1.957346, 13.99154], [3.466104, 3.520094, 14.517948], [1.732343, 5.055157, 15.368103], [1.732372, 2.751442, 16.203348], [3.464459, 4.288221, 16.902343], [6.940834, 1.960728, 17.739204], [1.785289, 1.98527, 0.814498], [3.491043, 3.593444, 1.377701], [3.48503, 1.241328, 2.493002], [1.744896, 2.017648, 4.150875], [1.77166, 7.480965, 3.581133], [6.948423, 8.238289, 12.90097], [1.735157, 2.002891, 11.819234], [3.47436, 3.565145, 11.253203], [3.475291, 1.216693, 10.423659], [1.7358, 2.806003, 9.60995], [1.737299, 8.240408, 8.871188], [3.477041, 2.015637, 8.100505], [1.736906, 3.578731, 7.303087], [1.734856, 1.246438, 6.535895], [3.478821, 2.792681, 5.792413], [3.479592, 0.497791, 4.994899], [3.465274, 5.850635, 13.982415], [5.205591, 7.411181, 14.524926], [3.465187, 8.950337, 15.38097], [3.465061, 6.652579, 16.185331], [5.203328, 8.187422, 16.903554], [1.759311, 5.889336, 17.695552], [3.49071, 5.917483, 0.778492], [5.198156, 7.461712, 1.379789], [5.086678, 5.223934, 2.541345], [3.480692, 5.917429, 4.23141], [3.480401, 3.585287, 3.571583], [1.734466, 4.35125, 12.892326], [3.474608, 5.891781, 11.812145], [5.213957, 7.455771, 11.253824], [5.216333, 5.105801, 10.42273], [3.475827, 6.696278, 9.607692], [3.476472, 4.348811, 8.875498], [5.218737, 5.904585, 8.10328], [3.477696, 7.46925, 7.30396], [3.4781, 5.130581, 6.554156], [5.225511, 6.679044, 5.79839], [5.218626, 4.374445, 4.984655], [5.201551, 1.958078, 13.991566], [6.945052, 3.516156, 14.495806], [5.197823, 5.05519, 15.367887], [5.19632, 2.751215, 16.203915], [6.941963, 4.262747, 16.834349], [3.463147, 1.978653, 17.724729], [5.196078, 1.984539, 0.81751], [6.971421, 3.592127, 1.355197], [6.96266, 1.031268, 2.518127], [5.21576, 2.017492, 4.151154], [5.188622, 7.481506, 3.580951], [3.469982, 8.235948, 12.898305], [5.21388, 2.00248, 11.819347], [6.952489, 3.566644, 11.255296], [6.953791, 1.217245, 10.423619], [5.216002, 2.805973, 9.610121], [5.215748, 8.240299, 8.87125], [6.95546, 2.01728, 8.098716], [5.218544, 3.57874, 7.303559], [5.221746, 1.246307, 6.536071], [6.95707, 2.793639, 5.783269], [6.958215, 0.483611, 4.977222], [6.943925, 5.848838, 13.994693], [1.726831, 7.411146, 14.525106], [6.943203, 8.957959, 15.383514], [6.942619, 6.659918, 16.196957], [1.724352, 8.188049, 16.90305], [5.16825, 5.887938, 17.697925], [6.96885, 5.960951, 0.849731], [1.782907, 7.463287, 1.379726], [1.883605, 5.225405, 2.538473], [6.958913, 5.923703, 4.130477], [6.956532, 3.576439, 3.572414], [5.205584, 4.351285, 12.892473], [6.952839, 5.892851, 11.821452], [1.734498, 7.455764, 11.253999], [1.734334, 5.105573, 10.423022], [6.954368, 6.695865, 9.611804], [6.95497, 4.350044, 8.87009], [1.735214, 5.904405, 8.103371], [6.956277, 7.470223, 7.306167], [6.956754, 5.133375, 6.529282], [1.732315, 6.678697, 5.798277], [1.740177, 4.374219, 4.983165]]}, "relaxed_by_dft_angstrom": {"symbols": ["Ni", "Ni", "Ni", "Ni", "Ni", "Ni", "Ni", "Ni", "Ni", "Ni", "Ni", "Ni", "Ni", "Ni", "Ni", "Ni", "Ni", "Ni", "Ni", "Ni", "Ni", "Ni", "Ni", "Ni", "Ni", "Ni", "Ni", "Ni", "Ni", "Ni", "Ni", "Ni", "Ni", "Ni", "Ni", "Ni", "Ni", "Ni", "Ni", "Ni", "Ni", "Ni", "Ni", "Ni", "Ni", "Ni", "Ni", "Ni", "Ni", "Ni", "Ni", "Br", "Ni", "Ni", "Ni", "Ni", "Ni", "Ni", "Ni", "Ni", "Ni", "Ni", "Ni", "Ni", "Ni", "Ni", "Ni", "Ni", "Ni", "Ni", "Ni", "Ni", "Ni", "Ni", "Ni", "Ni", "Ni", "Ni", "Ni", "Ni", "Ni", "Ni", "Ni", "Ni", "Ni", "Ni", "Ni", "Ni"], "cell": [[6.9568, 0.0, 0.0], [0.0, 7.777939, 0.0], [-0.028987, 1.490772, 17.769768]], "positions": [[1.726825, 1.955538, 13.988471], [3.466445, 3.51745, 14.5072], [1.731782, 5.052478, 15.35861], [1.732964, 2.750686, 16.196737], [3.46434, 4.286621, 16.892456], [6.940872, 1.959846, 17.734223], [1.796268, 1.989266, 0.803583], [3.491366, 3.602366, 1.373182], [3.48528, 1.244159, 2.495856], [1.746896, 2.023282, 4.159747], [1.772646, 7.486184, 3.584935], [6.948427, 8.235692, 12.89748], [1.735558, 1.999491, 11.817161], [3.474014, 3.560567, 11.254076], [3.475071, 1.212547, 10.424557], [1.735473, 2.803626, 9.610761], [1.73684, 8.238306, 8.874618], [3.476913, 2.013753, 8.10205], [1.737253, 3.577169, 7.306358], [1.735514, 1.243558, 6.539895], [3.478538, 2.789573, 5.791825], [3.479474, 0.494529, 5.000435], [3.46592, 5.850392, 13.982956], [5.203192, 7.409867, 14.52316], [3.465208, 8.95053, 15.378881], [3.46476, 6.65161, 16.189392], [5.203084, 8.190635, 16.899701], [1.761644, 5.890817, 17.686147], [3.490246, 5.925636, 0.78357], [5.203785, 7.465909, 1.379934], [5.066587, 5.241738, 2.547296], [3.480769, 5.918789, 4.226322], [3.480479, 3.588236, 3.570562], [1.732934, 4.349027, 12.889143], [3.474445, 5.887494, 11.813414], [5.212428, 7.450932, 11.25603], [5.215688, 5.101728, 10.423357], [3.475868, 6.693107, 9.609764], [3.476317, 4.346974, 8.877282], [5.218009, 5.90243, 8.104332], [3.47768, 7.46759, 7.307324], [3.477977, 5.130602, 6.55668], [5.225792, 6.678324, 5.801451], [5.214724, 4.375658, 4.988823], [5.204888, 1.955673, 13.988735], [6.944799, 3.517749, 14.49701], [5.198943, 5.052701, 15.359081], [5.195692, 2.750773, 16.197357], [6.942479, 4.254912, 16.82624], [3.46278, 1.983719, 17.727048], [5.185305, 1.988437, 0.806258], [6.971986, 3.595502, 1.365579], [6.962653, 1.023718, 2.530716], [5.213533, 2.023048, 4.160344], [5.188708, 7.487299, 3.584913], [3.469917, 8.236185, 12.897723], [5.213429, 1.999526, 11.817383], [6.952393, 3.561879, 11.256886], [6.95336, 1.211683, 10.425465], [5.216203, 2.803594, 9.610896], [5.215905, 8.238323, 8.874589], [6.95533, 2.015581, 8.100412], [5.218009, 3.576998, 7.306513], [5.220966, 1.243592, 6.539872], [6.957277, 2.793336, 5.785972], [6.958312, 0.485631, 4.979831], [6.944203, 5.852348, 13.990901], [1.729407, 7.409806, 14.523343], [6.943511, 8.953709, 15.378262], [6.942703, 6.65681, 16.194092], [1.724513, 8.190997, 16.89959], [5.16556, 5.890706, 17.688263], [6.969456, 5.97628, 0.827528], [1.777368, 7.468123, 1.379918], [1.903409, 5.242905, 2.543157], [6.958921, 5.931604, 4.142855], [6.956559, 3.573691, 3.589803], [5.207248, 4.349199, 12.889234], [6.952904, 5.889218, 11.819192], [1.735567, 7.450953, 11.255866], [1.734283, 5.101726, 10.423344], [6.954168, 6.692645, 9.61278], [6.954714, 4.348481, 8.872035], [1.735742, 5.902452, 8.104404], [6.956169, 7.469241, 7.308563], [6.956713, 5.131547, 6.531781], [1.731944, 6.67791, 5.801292], [1.744002, 4.375431, 4.987091]]}}, {"cell": "Σ5(210) tilt boundary with one Br", "site": "in place of one Ni, 0.4 Å from site 3, 12 neighbours at 2.40–2.87 Å and the next at 3.50", "energy_from_the_grain_eV": -1.301, "dft_version": "0.2.0", "k_mesh": [5, 4, 2], "energy_eV": -511321.1686594895, "stress_GPa": [[0.4347, 0.0006, -0.1148], [0.0006, 1.1322, -0.0739], [-0.1148, -0.0739, -3.0421]], "total_site_moment_bohr_magnetons": 70.28, "start_made_by": "relaxation in the learned potential PET-OMat", "start_angstrom": {"symbols": ["Ni", "Ni", "Ni", "Ni", "Ni", "Ni", "Ni", "Ni", "Ni", "Ni", "Ni", "Ni", "Ni", "Ni", "Ni", "Ni", "Ni", "Ni", "Ni", "Ni", "Ni", "Ni", "Ni", "Ni", "Ni", "Ni", "Ni", "Ni", "Ni", "Ni", "Ni", "Ni", "Ni", "Ni", "Ni", "Ni", "Ni", "Ni", "Ni", "Ni", "Ni", "Ni", "Ni", "Ni", "Ni", "Ni", "Ni", "Ni", "Ni", "Ni", "Ni", "Ni", "Ni", "Ni", "Ni", "Br", "Ni", "Ni", "Ni", "Ni", "Ni", "Ni", "Ni", "Ni", "Ni", "Ni", "Ni", "Ni", "Ni", "Ni", "Ni", "Ni", "Ni", "Ni", "Ni", "Ni", "Ni", "Ni", "Ni", "Ni", "Ni", "Ni", "Ni", "Ni", "Ni", "Ni", "Ni", "Ni"], "cell": [[6.9568, 0.0, 0.0], [0.0, 7.777939, 0.0], [-0.028987, 1.490772, 17.769768]], "positions": [[1.664792, 2.016138, 14.028628], [3.464526, 3.500439, 14.576702], [1.707844, 5.062622, 15.430029], [1.718761, 2.773658, 16.270283], [3.461685, 4.309053, 16.936515], [6.939254, 2.007787, 17.786585], [1.746565, 2.059329, 0.87042], [3.489209, 3.613982, 1.380418], [3.48567, 1.232901, 2.486275], [1.743236, 2.024103, 4.115021], [1.742571, 7.47344, 3.566544], [6.947261, 8.236021, 12.911323], [1.676028, 2.031093, 11.809001], [3.476457, 3.519002, 11.223995], [3.478601, 1.247019, 10.333418], [1.735204, 2.793168, 9.571341], [1.738611, 8.232543, 8.815643], [3.478973, 2.015068, 8.046576], [1.741067, 3.573431, 7.26625], [1.740141, 1.23836, 6.492116], [3.480496, 2.783058, 5.756613], [3.48118, 0.48212, 4.95325], [3.463136, 5.763822, 14.044972], [5.239703, 7.42824, 14.64525], [3.462011, 9.012062, 15.497491], [3.46229, 6.664175, 16.247332], [5.202378, 8.197537, 16.96896], [1.722887, 5.892703, 17.765875], [3.488554, 5.94331, 0.858098], [5.22868, 7.505878, 1.398788], [5.221597, 5.121709, 2.480131], [3.481817, 5.910927, 4.122622], [3.481288, 3.589257, 3.552718], [1.723773, 4.323363, 12.910563], [3.476509, 5.775503, 11.788245], [5.255603, 7.449144, 11.154523], [5.230587, 5.081263, 10.393], [3.478169, 6.683087, 9.587797], [3.478321, 4.340142, 8.845045], [5.216171, 5.892806, 8.07372], [3.479474, 7.458196, 7.272548], [3.479742, 5.124477, 6.504369], [5.218344, 6.667248, 5.768759], [5.219953, 4.37268, 4.948461], [5.259128, 2.013869, 14.026822], [6.941096, 3.564412, 14.588839], [5.217251, 5.063259, 15.430243], [5.205341, 2.773375, 16.269356], [6.939797, 4.303953, 16.958627], [3.461047, 2.02154, 17.800455], [5.231006, 2.059111, 0.869723], [6.967292, 3.622172, 1.387077], [6.963587, 1.232369, 2.487477], [5.220777, 2.024079, 4.115426], [5.219668, 7.473271, 3.566448], [3.457347, 7.962091, 12.898221], [5.278922, 2.032917, 11.807684], [6.955453, 3.583341, 11.209517], [6.955806, 1.215261, 10.370065], [5.220904, 2.793562, 9.570626], [5.218828, 8.232337, 8.815731], [6.957422, 2.008012, 8.056828], [5.218048, 3.573613, 7.266059], [5.219862, 1.238243, 6.492482], [6.958681, 2.783101, 5.759264], [6.959429, 0.48242, 4.951551], [6.941634, 5.87177, 14.005683], [1.687724, 7.42909, 14.645549], [6.940476, 8.974211, 15.455488], [6.940929, 6.655625, 16.260429], [1.720581, 8.197808, 16.969334], [5.199082, 5.893097, 17.766125], [6.967359, 5.944578, 0.865837], [1.749412, 7.506269, 1.399021], [1.749179, 5.121153, 2.480022], [6.960287, 5.911169, 4.119082], [6.95964, 3.587641, 3.556337], [5.21578, 4.324049, 12.910151], [6.954319, 5.886584, 11.822736], [1.696453, 7.448306, 11.153459], [1.723673, 5.081053, 10.393073], [6.956424, 6.674673, 9.572432], [6.956839, 4.337536, 8.82458], [1.741453, 5.892985, 8.074079], [6.958023, 7.458605, 7.266773], [6.958471, 5.126285, 6.499748], [1.742307, 6.66722, 5.768681], [1.74236, 4.372451, 4.948528]]}, "relaxed_by_dft_angstrom": {"symbols": ["Ni", "Ni", "Ni", "Ni", "Ni", "Ni", "Ni", "Ni", "Ni", "Ni", "Ni", "Ni", "Ni", "Ni", "Ni", "Ni", "Ni", "Ni", "Ni", "Ni", "Ni", "Ni", "Ni", "Ni", "Ni", "Ni", "Ni", "Ni", "Ni", "Ni", "Ni", "Ni", "Ni", "Ni", "Ni", "Ni", "Ni", "Ni", "Ni", "Ni", "Ni", "Ni", "Ni", "Ni", "Ni", "Ni", "Ni", "Ni", "Ni", "Ni", "Ni", "Ni", "Ni", "Ni", "Ni", "Br", "Ni", "Ni", "Ni", "Ni", "Ni", "Ni", "Ni", "Ni", "Ni", "Ni", "Ni", "Ni", "Ni", "Ni", "Ni", "Ni", "Ni", "Ni", "Ni", "Ni", "Ni", "Ni", "Ni", "Ni", "Ni", "Ni", "Ni", "Ni", "Ni", "Ni", "Ni", "Ni"], "cell": [[6.9568, 0.0, 0.0], [0.0, 7.777939, 0.0], [-0.028987, 1.490772, 17.769768]], "positions": [[1.666379, 2.02203, 14.027098], [3.464346, 3.497673, 14.580229], [1.707936, 5.064966, 15.43591], [1.721932, 2.77563, 16.274566], [3.461856, 4.312837, 16.939155], [6.939262, 2.012753, 17.789057], [1.74762, 2.062194, 0.874241], [3.4895, 3.615947, 1.382588], [3.485512, 1.231714, 2.485593], [1.74249, 2.026903, 4.111181], [1.742818, 7.474082, 3.56689], [6.948054, 8.238147, 12.909717], [1.676828, 2.033186, 11.810655], [3.475323, 3.511453, 11.221069], [3.477287, 1.244473, 10.326147], [1.73717, 2.791833, 9.567987], [1.738259, 8.234322, 8.809211], [3.478423, 2.015565, 8.040218], [1.740919, 3.574681, 7.264024], [1.739357, 1.240094, 6.48782], [3.480138, 2.784943, 5.75357], [3.480876, 0.486838, 4.949716], [3.46381, 5.756756, 14.049736], [5.250809, 7.430389, 14.660772], [3.462247, 9.014505, 15.504043], [3.4621, 6.665885, 16.255364], [5.202163, 8.202129, 16.97499], [1.723592, 5.897253, 17.770196], [3.488835, 5.947083, 0.866885], [5.231142, 7.508993, 1.401662], [5.221078, 5.1215, 2.481172], [3.481751, 5.913362, 4.120211], [3.481365, 3.59161, 3.553558], [1.721472, 4.31843, 12.910507], [3.475701, 5.761078, 11.782561], [5.260827, 7.447357, 11.140639], [5.231967, 5.078778, 10.387887], [3.477439, 6.681584, 9.581892], [3.477814, 4.34112, 8.84211], [5.215129, 5.893942, 8.070928], [3.479153, 7.459569, 7.267723], [3.479559, 5.125533, 6.500454], [5.217828, 6.66936, 5.766896], [5.220582, 4.375846, 4.946169], [5.259744, 2.020935, 14.025574], [6.941873, 3.559943, 14.595022], [5.218266, 5.065009, 15.43598], [5.202281, 2.775321, 16.273945], [6.940121, 4.305992, 16.962421], [3.46091, 2.024249, 17.806536], [5.230223, 2.062129, 0.873853], [6.967738, 3.625002, 1.387846], [6.963822, 1.234224, 2.486745], [5.221199, 2.026893, 4.111232], [5.219797, 7.474053, 3.56689], [3.469292, 7.878574, 12.908826], [5.276123, 2.03417, 11.809181], [6.954539, 3.575995, 11.206724], [6.955101, 1.21713, 10.370072], [5.217613, 2.792138, 9.56756], [5.217817, 8.234273, 8.809201], [6.956884, 2.009306, 8.053993], [5.217306, 3.574706, 7.263881], [5.219997, 1.240102, 6.487854], [6.958532, 2.785073, 5.756611], [6.959273, 0.484927, 4.948733], [6.942321, 5.870282, 14.009213], [1.677154, 7.430915, 14.66055], [6.941157, 8.980464, 15.457308], [6.940632, 6.656331, 16.26625], [1.720945, 8.202081, 16.975088], [5.198389, 5.897409, 17.770182], [6.967302, 5.948535, 0.870699], [1.747514, 7.50905, 1.40167], [1.749852, 5.12153, 2.481141], [6.960186, 5.91366, 4.116431], [6.959752, 3.589192, 3.556019], [5.217947, 4.318381, 12.910088], [6.954038, 5.883427, 11.821349], [1.690496, 7.446882, 11.140195], [1.720869, 5.078752, 10.387752], [6.955683, 6.673807, 9.570164], [6.956262, 4.336845, 8.820204], [1.741573, 5.894024, 8.070934], [6.957534, 7.461087, 7.26404], [6.958021, 5.128044, 6.497824], [1.742344, 6.669364, 5.766888], [1.741142, 4.375801, 4.946209]]}}, {"cell": "Σ5(210) tilt boundary with one Br", "site": "in place of one Ni, 0.5 Å from site 2, 5 neighbours at 2.36–2.45 Å and the next at 2.74", "energy_from_the_grain_eV": -1.073, "dft_version": "0.2.0", "k_mesh": [5, 4, 2], "energy_eV": -511320.95983843546, "stress_GPa": [[0.3846, 0.0064, -0.1271], [0.0064, 1.4264, 0.1943], [-0.1271, 0.1943, -2.632]], "total_site_moment_bohr_magnetons": 70.28, "start_made_by": "relaxation in the learned potential PET-OMat", "start_angstrom": {"symbols": ["Ni", "Br", "Ni", "Ni", "Ni", "Ni", "Ni", "Ni", "Ni", "Ni", "Ni", "Ni", "Ni", "Ni", "Ni", "Ni", "Ni", "Ni", "Ni", "Ni", "Ni", "Ni", "Ni", "Ni", "Ni", "Ni", "Ni", "Ni", "Ni", "Ni", "Ni", "Ni", "Ni", "Ni", "Ni", "Ni", "Ni", "Ni", "Ni", "Ni", "Ni", "Ni", "Ni", "Ni", "Ni", "Ni", "Ni", "Ni", "Ni", "Ni", "Ni", "Ni", "Ni", "Ni", "Ni", "Ni", "Ni", "Ni", "Ni", "Ni", "Ni", "Ni", "Ni", "Ni", "Ni", "Ni", "Ni", "Ni", "Ni", "Ni", "Ni", "Ni", "Ni", "Ni", "Ni", "Ni", "Ni", "Ni", "Ni", "Ni", "Ni", "Ni", "Ni", "Ni", "Ni", "Ni", "Ni", "Ni"], "cell": [[6.9568, 0.0, 0.0], [0.0, 7.777939, 0.0], [-0.028987, 1.490772, 17.769768]], "positions": [[1.69076, 1.919479, 14.028578], [3.468387, 3.583549, 14.104548], [1.702881, 5.08232, 15.464036], [1.693567, 2.724628, 16.289593], [3.462837, 4.265752, 16.968229], [6.940484, 1.958577, 17.799687], [1.750937, 2.016001, 0.867193], [3.490015, 3.569252, 1.402804], [3.485126, 1.212879, 2.489283], [1.743198, 2.026453, 4.127364], [1.7411, 7.480449, 3.566815], [6.94891, 8.224965, 12.906339], [1.711438, 2.00618, 11.8148], [3.47501, 3.580613, 11.177645], [3.475777, 1.227978, 10.423405], [1.739205, 2.810036, 9.588399], [1.739936, 8.246164, 8.852615], [3.477447, 2.017398, 8.084142], [1.740341, 3.582139, 7.280017], [1.740089, 1.24681, 6.513782], [3.479377, 2.787859, 5.775676], [3.480167, 0.48866, 4.961451], [3.463109, 5.957035, 14.001383], [5.228566, 7.406912, 14.577496], [3.464194, 8.878, 15.444617], [3.463437, 6.605545, 16.275982], [5.203492, 8.149149, 16.954524], [1.721041, 5.856016, 17.791766], [3.489592, 5.903661, 0.869462], [5.222574, 7.465365, 1.394314], [5.223698, 5.104667, 2.493686], [3.481373, 5.9173, 4.124897], [3.480466, 3.592874, 3.571453], [1.606358, 4.399613, 12.812507], [3.475113, 5.902289, 11.799286], [5.208199, 7.468781, 11.239382], [5.218838, 5.129336, 10.381538], [3.476337, 6.70695, 9.586659], [3.47695, 4.361724, 8.835978], [5.216898, 5.913784, 8.071772], [3.478186, 7.473309, 7.281834], [3.478879, 5.137879, 6.508382], [5.219015, 6.680111, 5.770832], [5.219007, 4.378124, 4.962356], [5.24009, 1.918102, 14.028604], [6.9441, 3.526949, 14.605462], [5.225249, 5.083264, 15.462578], [5.232874, 2.724344, 16.289902], [6.941006, 4.273402, 16.966758], [3.462142, 1.967138, 17.758563], [5.228144, 2.015856, 0.867666], [6.968569, 3.575608, 1.40629], [6.96388, 1.215795, 2.494599], [5.219127, 2.026468, 4.127309], [5.219782, 7.480815, 3.566827], [3.469626, 8.220821, 12.905917], [5.23776, 2.006795, 11.814949], [6.953181, 3.574605, 11.168181], [6.953888, 1.213986, 10.401136], [5.213316, 2.810077, 9.588132], [5.213877, 8.245987, 8.852539], [6.955829, 2.019214, 8.08391], [5.216197, 3.582283, 7.28003], [5.217558, 1.246695, 6.513796], [6.957664, 2.787313, 5.778167], [6.958675, 0.489847, 4.96099], [6.944563, 5.853736, 14.013387], [1.702229, 7.408296, 14.579144], [6.942818, 8.933286, 15.448431], [6.941777, 6.632661, 16.262804], [1.722336, 8.149268, 16.954918], [5.203146, 5.855745, 17.791595], [6.967996, 5.904277, 0.874783], [1.757529, 7.465668, 1.394268], [1.747022, 5.10487, 2.494042], [6.959525, 5.916624, 4.123169], [6.958792, 3.58989, 3.575728], [5.335338, 4.399777, 12.810523], [6.952946, 5.929486, 11.803761], [1.740923, 7.468363, 11.238897], [1.732824, 5.128937, 10.382345], [6.954721, 6.703241, 9.584923], [6.955544, 4.35938, 8.828815], [1.738099, 5.913667, 8.071937], [6.95668, 7.474855, 7.280894], [6.957302, 5.138153, 6.505528], [1.739769, 6.680062, 5.770888], [1.741507, 4.378174, 4.962285]]}, "relaxed_by_dft_angstrom": {"symbols": ["Ni", "Br", "Ni", "Ni", "Ni", "Ni", "Ni", "Ni", "Ni", "Ni", "Ni", "Ni", "Ni", "Ni", "Ni", "Ni", "Ni", "Ni", "Ni", "Ni", "Ni", "Ni", "Ni", "Ni", "Ni", "Ni", "Ni", "Ni", "Ni", "Ni", "Ni", "Ni", "Ni", "Ni", "Ni", "Ni", "Ni", "Ni", "Ni", "Ni", "Ni", "Ni", "Ni", "Ni", "Ni", "Ni", "Ni", "Ni", "Ni", "Ni", "Ni", "Ni", "Ni", "Ni", "Ni", "Ni", "Ni", "Ni", "Ni", "Ni", "Ni", "Ni", "Ni", "Ni", "Ni", "Ni", "Ni", "Ni", "Ni", "Ni", "Ni", "Ni", "Ni", "Ni", "Ni", "Ni", "Ni", "Ni", "Ni", "Ni", "Ni", "Ni", "Ni", "Ni", "Ni", "Ni", "Ni", "Ni"], "cell": [[6.9568, 0.0, 0.0], [0.0, 7.777939, 0.0], [-0.028987, 1.490772, 17.769768]], "positions": [[1.691822, 1.908038, 14.038402], [3.471411, 3.590314, 14.001328], [1.698769, 5.081599, 15.476383], [1.69539, 2.723341, 16.295371], [3.462085, 4.264993, 16.974043], [6.93987, 1.957421, 17.802558], [1.751118, 2.0181, 0.871536], [3.490072, 3.573431, 1.408033], [3.485506, 1.212732, 2.492076], [1.742238, 2.026265, 4.127584], [1.740971, 7.48115, 3.5678], [6.948859, 8.224515, 12.905767], [1.708714, 2.002036, 11.819553], [3.474864, 3.57862, 11.168712], [3.475439, 1.228902, 10.42506], [1.739747, 2.812085, 9.590077], [1.740697, 8.248037, 8.85086], [3.477449, 2.016995, 8.08368], [1.740393, 3.582843, 7.28048], [1.739943, 1.248009, 6.512444], [3.47942, 2.788752, 5.777693], [3.480345, 0.489543, 4.959757], [3.463362, 5.954697, 14.005839], [5.2276, 7.397455, 14.58279], [3.464169, 8.869793, 15.453757], [3.462756, 6.598691, 16.285194], [5.203792, 8.148253, 16.955731], [1.718716, 5.858045, 17.799715], [3.48947, 5.907543, 0.877198], [5.220631, 7.464122, 1.396278], [5.224704, 5.102414, 2.496011], [3.481347, 5.917007, 4.123847], [3.48091, 3.588252, 3.574653], [1.590216, 4.415548, 12.789609], [3.475283, 5.919695, 11.798948], [5.21012, 7.469402, 11.239497], [5.217228, 5.132434, 10.378529], [3.476378, 6.708492, 9.582847], [3.476887, 4.362757, 8.837103], [5.216768, 5.914979, 8.068794], [3.478305, 7.475355, 7.279815], [3.478896, 5.138614, 6.507486], [5.219146, 6.681197, 5.769309], [5.218731, 4.378805, 4.962617], [5.240261, 1.905053, 14.037791], [6.943921, 3.52048, 14.607104], [5.228186, 5.081236, 15.475649], [5.230193, 2.722892, 16.294767], [6.940611, 4.269888, 16.969861], [3.461674, 1.970479, 17.762963], [5.227567, 2.018041, 0.87106], [6.968205, 3.574309, 1.408741], [6.963556, 1.212488, 2.495624], [5.220472, 2.02628, 4.127615], [5.220978, 7.481058, 3.567784], [3.470019, 8.209494, 12.907387], [5.241134, 2.002335, 11.819239], [6.953374, 3.573835, 11.166324], [6.953968, 1.215013, 10.399488], [5.212924, 2.812077, 9.589799], [5.213149, 8.248024, 8.850797], [6.955872, 2.019955, 8.085439], [5.216222, 3.58287, 7.280415], [5.217835, 1.248008, 6.512451], [6.957823, 2.788376, 5.77849], [6.95874, 0.490736, 4.961396], [6.943774, 5.849928, 14.017147], [1.702566, 7.398858, 14.583096], [6.943089, 8.93545, 15.451872], [6.941248, 6.631486, 16.265543], [1.721623, 8.148348, 16.95604], [5.204298, 5.858026, 17.799387], [6.967799, 5.906532, 0.881093], [1.759314, 7.464143, 1.396372], [1.746108, 5.102383, 2.496033], [6.959826, 5.916935, 4.123383], [6.959354, 3.589227, 3.577373], [5.352087, 4.414299, 12.785609], [6.952795, 5.931275, 11.798329], [1.738762, 7.469111, 11.239521], [1.733964, 5.132328, 10.379544], [6.954797, 6.707326, 9.581928], [6.955501, 4.361212, 8.828301], [1.738339, 5.914941, 8.069054], [6.956741, 7.475877, 7.279896], [6.957333, 5.138494, 6.505361], [1.739772, 6.681174, 5.769396], [1.74192, 4.378791, 4.962655]]}}, {"cell": "clean Σ9(221) tilt boundary", "dft_version": "0.2.0", "k_mesh": [5, 5, 2], "energy_eV": -561138.5082560682, "stress_GPa": [[1.4584, -0.0, 0.0], [-0.0, -0.1694, -0.0], [0.0, -0.0, -0.5328]], "total_site_moment_bohr_magnetons": 76.3, "start_made_by": "relaxation in the learned potential PET-OMat", "start_angstrom": {"symbols": ["Ni", "Ni", "Ni", "Ni", "Ni", "Ni", "Ni", "Ni", "Ni", "Ni", "Ni", "Ni", "Ni", "Ni", "Ni", "Ni", "Ni", "Ni", "Ni", "Ni", "Ni", "Ni", "Ni", "Ni", "Ni", "Ni", "Ni", "Ni", "Ni", "Ni", "Ni", "Ni", "Ni", "Ni", "Ni", "Ni", "Ni", "Ni", "Ni", "Ni", "Ni", "Ni", "Ni", "Ni", "Ni", "Ni", "Ni", "Ni", "Ni", "Ni", "Ni", "Ni", "Ni", "Ni", "Ni", "Ni", "Ni", "Ni", "Ni", "Ni", "Ni", "Ni", "Ni", "Ni", "Ni", "Ni", "Ni", "Ni", "Ni", "Ni", "Ni", "Ni", "Ni", "Ni", "Ni", "Ni", "Ni", "Ni", "Ni", "Ni", "Ni", "Ni", "Ni", "Ni", "Ni", "Ni", "Ni", "Ni", "Ni", "Ni", "Ni", "Ni", "Ni", "Ni", "Ni", "Ni"], "cell": [[7.378801, -0.0, -0.0], [0.0, 7.378801, -0.0], [0.0, 0.0, 19.057389]], "positions": [[3.07473, 4.954453, 14.376013], [4.304531, 1.265053, 15.427289], [3.07473, 3.251976, 15.909833], [4.304531, 5.379614, 16.408877], [3.07473, 7.372618, 17.054974], [4.304531, 2.057032, 17.678856], [3.07473, 4.133414, 18.191449], [4.304531, 6.157367, 18.790021], [0.61513, 0.814702, 0.331964], [1.84493, 2.904012, 0.885254], [0.61513, 4.940148, 1.484586], [1.84493, 6.964101, 2.083158], [0.61513, 1.661682, 2.595752], [1.84493, 3.724896, 3.219634], [0.61513, 5.717901, 3.86573], [1.84493, 0.466738, 4.364774], [1.84493, 6.941376, 13.893469], [3.07473, 1.690213, 13.394425], [1.84493, 3.683218, 12.748328], [3.07473, 5.746432, 12.124446], [1.84493, 0.444014, 11.611853], [3.07473, 2.467966, 11.013281], [1.84493, 4.504102, 10.413949], [3.07473, 6.593412, 9.860659], [1.84493, 1.250748, 9.261327], [3.07473, 3.2747, 8.662755], [1.84493, 5.351082, 8.150161], [3.07473, 0.035496, 7.526279], [1.84493, 2.0285, 6.880183], [3.07473, 4.156139, 6.381139], [1.84493, 6.143061, 5.898594], [3.07473, 2.453661, 4.847318], [5.534331, 4.954453, 14.376013], [6.764131, 1.265053, 15.427289], [5.534331, 3.251976, 15.909833], [6.764131, 5.379614, 16.408877], [5.534331, 7.372618, 17.054974], [6.764131, 2.057032, 17.678856], [5.534331, 4.133414, 18.191449], [6.764131, 6.157367, 18.790021], [3.07473, 0.814702, 0.331964], [4.304531, 2.904012, 0.885254], [3.07473, 4.940148, 1.484586], [4.304531, 6.964101, 2.083158], [3.07473, 1.661682, 2.595752], [4.304531, 3.724896, 3.219634], [3.07473, 5.717901, 3.86573], [4.304531, 0.466738, 4.364774], [4.304531, 6.941376, 13.893469], [5.534331, 1.690213, 13.394425], [4.304531, 3.683218, 12.748328], [5.534331, 5.746432, 12.124446], [4.304531, 0.444014, 11.611853], [5.534331, 2.467966, 11.013281], [4.304531, 4.504102, 10.413949], [5.534331, 6.593412, 9.860659], [4.304531, 1.250748, 9.261327], [5.534331, 3.2747, 8.662755], [4.304531, 5.351082, 8.150161], [5.534331, 0.035496, 7.526279], [4.304531, 2.0285, 6.880183], [5.534331, 4.156139, 6.381139], [4.304531, 6.143061, 5.898594], [5.534331, 2.453661, 4.847318], [0.61513, 4.954453, 14.376013], [1.84493, 1.265053, 15.427289], [0.61513, 3.251976, 15.909833], [1.84493, 5.379614, 16.408877], [0.61513, 7.372618, 17.054974], [1.84493, 2.057032, 17.678856], [0.61513, 4.133414, 18.191449], [1.84493, 6.157367, 18.790021], [5.534331, 0.814702, 0.331964], [6.764131, 2.904012, 0.885254], [5.534331, 4.940148, 1.484586], [6.764131, 6.964101, 2.083158], [5.534331, 1.661682, 2.595752], [6.764131, 3.724896, 3.219634], [5.534331, 5.717901, 3.86573], [6.764131, 0.466738, 4.364774], [6.764131, 6.941376, 13.893469], [0.61513, 1.690213, 13.394425], [6.764131, 3.683218, 12.748328], [0.61513, 5.746432, 12.124446], [6.764131, 0.444014, 11.611853], [0.61513, 2.467966, 11.013281], [6.764131, 4.504102, 10.413949], [0.61513, 6.593412, 9.860659], [6.764131, 1.250748, 9.261327], [0.61513, 3.2747, 8.662755], [6.764131, 5.351082, 8.150161], [0.61513, 0.035496, 7.526279], [6.764131, 2.0285, 6.880183], [0.61513, 4.156139, 6.381139], [6.764131, 6.143061, 5.898594], [0.61513, 2.453661, 4.847318]]}, "relaxed_by_dft_angstrom": {"symbols": ["Ni", "Ni", "Ni", "Ni", "Ni", "Ni", "Ni", "Ni", "Ni", "Ni", "Ni", "Ni", "Ni", "Ni", "Ni", "Ni", "Ni", "Ni", "Ni", "Ni", "Ni", "Ni", "Ni", "Ni", "Ni", "Ni", "Ni", "Ni", "Ni", "Ni", "Ni", "Ni", "Ni", "Ni", "Ni", "Ni", "Ni", "Ni", "Ni", "Ni", "Ni", "Ni", "Ni", "Ni", "Ni", "Ni", "Ni", "Ni", "Ni", "Ni", "Ni", "Ni", "Ni", "Ni", "Ni", "Ni", "Ni", "Ni", "Ni", "Ni", "Ni", "Ni", "Ni", "Ni", "Ni", "Ni", "Ni", "Ni", "Ni", "Ni", "Ni", "Ni", "Ni", "Ni", "Ni", "Ni", "Ni", "Ni", "Ni", "Ni", "Ni", "Ni", "Ni", "Ni", "Ni", "Ni", "Ni", "Ni", "Ni", "Ni", "Ni", "Ni", "Ni", "Ni", "Ni", "Ni"], "cell": [[7.378801, 0.0, 0.0], [0.0, 7.378801, 0.0], [0.0, 0.0, 19.057389]], "positions": [[3.07473, 4.957067, 14.374823], [4.304531, 1.267666, 15.428479], [3.07473, 3.258985, 15.918489], [4.304531, 5.375549, 16.419784], [3.07473, 7.376169, 17.06123], [4.304531, 2.056796, 17.678115], [3.07473, 4.130511, 18.196071], [4.304531, 6.160526, 18.795124], [0.61513, 0.817953, 0.330651], [1.84493, 2.90076, 0.886568], [0.61513, 4.936989, 1.479484], [1.84493, 6.967003, 2.078536], [0.61513, 1.661918, 2.596492], [1.84493, 3.721346, 3.213377], [0.61513, 5.721965, 3.854824], [1.84493, 0.459728, 4.356119], [1.84493, 6.948386, 13.884813], [3.07473, 1.686149, 13.383518], [1.84493, 3.686769, 12.742072], [3.07473, 5.746197, 12.125187], [1.84493, 0.441111, 11.607231], [3.07473, 2.471125, 11.008178], [1.84493, 4.507354, 10.415262], [3.07473, 6.590161, 9.859345], [1.84493, 1.247589, 9.266429], [3.07473, 3.277603, 8.667377], [1.84493, 5.351318, 8.149421], [3.07473, 0.031945, 7.532536], [1.84493, 2.032565, 6.891089], [3.07473, 4.149129, 6.389794], [1.84493, 6.140448, 5.899784], [3.07473, 2.451047, 4.846129], [5.534331, 4.957067, 14.374823], [6.764131, 1.267666, 15.428479], [5.534331, 3.258985, 15.918489], [6.764131, 5.375549, 16.419784], [5.534331, 7.376169, 17.06123], [6.764131, 2.056796, 17.678115], [5.534331, 4.130511, 18.196071], [6.764131, 6.160526, 18.795124], [3.07473, 0.817953, 0.330651], [4.304531, 2.90076, 0.886568], [3.07473, 4.936989, 1.479484], [4.304531, 6.967003, 2.078536], [3.07473, 1.661918, 2.596492], [4.304531, 3.721346, 3.213377], [3.07473, 5.721965, 3.854824], [4.304531, 0.459728, 4.356119], [4.304531, 6.948386, 13.884813], [5.534331, 1.686149, 13.383518], [4.304531, 3.686769, 12.742072], [5.534331, 5.746197, 12.125187], [4.304531, 0.441111, 11.607231], [5.534331, 2.471125, 11.008178], [4.304531, 4.507354, 10.415262], [5.534331, 6.590161, 9.859345], [4.304531, 1.247589, 9.266429], [5.534331, 3.277603, 8.667377], [4.304531, 5.351318, 8.149421], [5.534331, 0.031945, 7.532536], [4.304531, 2.032565, 6.891089], [5.534331, 4.149129, 6.389794], [4.304531, 6.140448, 5.899784], [5.534331, 2.451047, 4.846129], [0.61513, 4.957067, 14.374823], [1.84493, 1.267666, 15.428479], [0.61513, 3.258985, 15.918489], [1.84493, 5.375549, 16.419784], [0.61513, 7.376169, 17.06123], [1.84493, 2.056796, 17.678115], [0.61513, 4.130511, 18.196071], [1.84493, 6.160526, 18.795124], [5.534331, 0.817953, 0.330651], [6.764131, 2.90076, 0.886568], [5.534331, 4.936989, 1.479484], [6.764131, 6.967003, 2.078536], [5.534331, 1.661918, 2.596492], [6.764131, 3.721346, 3.213377], [5.534331, 5.721965, 3.854824], [6.764131, 0.459728, 4.356119], [6.764131, 6.948386, 13.884813], [0.61513, 1.686149, 13.383518], [6.764131, 3.686769, 12.742072], [0.61513, 5.746197, 12.125187], [6.764131, 0.441111, 11.607231], [0.61513, 2.471125, 11.008178], [6.764131, 4.507354, 10.415262], [0.61513, 6.590161, 9.859345], [6.764131, 1.247589, 9.266429], [0.61513, 3.277603, 8.667377], [6.764131, 5.351318, 8.149421], [0.61513, 0.031945, 7.532536], [6.764131, 2.032565, 6.891089], [0.61513, 4.149129, 6.389794], [6.764131, 6.140448, 5.899784], [0.61513, 2.451047, 4.846129]]}}, {"cell": "Σ9(221) tilt boundary with one Br", "site": "in place of one Ni, 0.1 Å from site 1, with like sites only 2.46 Å apart, 10 neighbours at 2.36–2.55 Å and the next at 3.37", "energy_from_the_grain_eV": -1.139, "dft_version": "0.2.0", "k_mesh": [5, 5, 2], "energy_eV": -558084.0546887702, "stress_GPa": [[-0.1145, -0.0, -0.0], [-0.0, -1.5485, -0.272], [-0.0, -0.272, -2.7602]], "total_site_moment_bohr_magnetons": 74.64, "start_made_by": "relaxation in the learned potential PET-OMat", "start_angstrom": {"symbols": ["Ni", "Ni", "Ni", "Ni", "Ni", "Ni", "Ni", "Ni", "Ni", "Ni", "Ni", "Ni", "Ni", "Ni", "Ni", "Ni", "Ni", "Ni", "Ni", "Ni", "Ni", "Ni", "Ni", "Ni", "Ni", "Ni", "Ni", "Ni", "Ni", "Ni", "Ni", "Ni", "Ni", "Ni", "Ni", "Ni", "Ni", "Ni", "Ni", "Ni", "Ni", "Ni", "Ni", "Ni", "Ni", "Ni", "Ni", "Ni", "Ni", "Ni", "Ni", "Ni", "Ni", "Ni", "Ni", "Ni", "Ni", "Ni", "Ni", "Ni", "Ni", "Ni", "Ni", "Br", "Ni", "Ni", "Ni", "Ni", "Ni", "Ni", "Ni", "Ni", "Ni", "Ni", "Ni", "Ni", "Ni", "Ni", "Ni", "Ni", "Ni", "Ni", "Ni", "Ni", "Ni", "Ni", "Ni", "Ni", "Ni", "Ni", "Ni", "Ni", "Ni", "Ni", "Ni", "Ni"], "cell": [[7.378801, 0.0, 0.0], [0.0, 7.378801, 0.0], [0.0, 0.0, 19.057389]], "positions": [[3.074386, 4.975052, 14.383614], [4.303998, 1.274339, 15.428048], [3.074786, 3.261553, 15.903392], [4.304797, 5.372217, 16.416477], [3.074691, 7.372105, 17.048015], [4.303895, 2.053498, 17.659563], [3.074617, 4.123342, 18.177653], [4.304431, 6.149573, 18.771565], [0.61663, 0.808637, 0.311752], [1.845874, 2.893301, 0.862985], [0.619762, 4.927537, 1.452095], [1.845874, 6.949225, 2.064607], [0.624153, 1.654602, 2.571488], [1.845874, 3.716821, 3.185325], [0.618386, 5.693562, 3.861737], [1.845874, 0.432543, 4.319621], [1.845874, 6.961256, 13.897991], [3.07511, 1.700836, 13.39676], [1.845874, 3.70176, 12.762218], [3.075174, 5.765043, 12.145892], [1.845874, 0.458063, 11.626691], [3.074662, 2.487903, 11.034305], [1.845874, 4.529182, 10.445825], [3.074343, 6.607264, 9.884973], [1.845874, 1.263126, 9.2911], [3.070956, 3.308558, 8.713635], [1.845874, 5.377265, 8.177782], [3.07523, 0.040654, 7.552982], [1.845874, 2.056291, 6.941976], [3.0625, 4.168297, 6.421122], [1.845874, 6.163178, 5.911549], [3.018298, 2.447827, 4.855416], [5.535275, 4.974471, 14.383752], [6.766552, 1.274339, 15.428048], [5.535275, 3.259662, 15.900422], [6.765752, 5.372217, 16.416477], [5.535275, 7.370762, 17.041486], [6.766654, 2.053498, 17.659563], [5.535275, 4.121695, 18.174901], [6.766119, 6.149573, 18.771565], [3.075119, 0.808637, 0.311752], [4.302711, 2.89075, 0.853767], [3.071987, 4.927537, 1.452095], [4.300428, 6.9432, 2.04156], [3.067596, 1.654602, 2.571488], [4.280908, 3.725441, 3.149524], [3.073363, 5.693562, 3.861737], [4.264538, 0.402363, 4.290717], [4.305385, 6.958976, 13.900634], [5.535275, 1.69999, 13.399229], [4.304681, 3.701006, 12.765426], [5.535275, 5.763351, 12.147331], [4.30469, 0.456012, 11.630434], [5.535275, 2.48664, 11.042996], [4.304037, 4.528159, 10.450099], [5.535275, 6.60385, 9.890068], [4.305665, 1.257668, 9.307271], [5.535275, 3.298727, 8.735068], [4.300674, 5.375524, 8.18332], [5.535275, 0.038958, 7.562623], [4.266877, 2.059503, 7.000761], [5.535275, 4.177993, 6.48738], [4.310768, 6.152885, 5.91045], [5.535275, 2.442251, 4.90191], [0.617363, 4.975052, 14.383614], [1.845874, 1.274262, 15.430169], [0.616963, 3.261553, 15.903392], [1.845874, 5.374345, 16.41932], [0.617058, 7.372105, 17.048015], [1.845874, 2.053436, 17.665097], [0.617132, 4.123342, 18.177653], [1.845874, 6.152695, 18.783239], [5.535275, 0.800636, 0.288251], [6.767838, 2.89075, 0.853767], [5.535275, 4.924653, 1.447137], [6.770122, 6.9432, 2.04156], [5.535275, 1.626401, 2.512857], [6.789642, 3.725441, 3.149524], [5.535275, 5.728972, 3.827982], [6.806012, 0.402363, 4.290717], [6.765164, 6.958976, 13.900634], [0.616639, 1.700836, 13.39676], [6.765869, 3.701006, 12.765426], [0.616575, 5.765043, 12.145892], [6.76586, 0.456012, 11.630434], [0.617087, 2.487903, 11.034305], [6.766512, 4.528159, 10.450099], [0.617406, 6.607264, 9.884973], [6.764885, 1.257668, 9.307271], [0.620793, 3.308558, 8.713635], [6.769876, 5.375524, 8.18332], [0.616519, 0.040654, 7.552982], [6.803673, 2.059503, 7.000761], [0.629249, 4.168297, 6.421122], [6.759782, 6.152885, 5.91045], [0.673451, 2.447827, 4.855416]]}, "relaxed_by_dft_angstrom": {"symbols": ["Ni", "Ni", "Ni", "Ni", "Ni", "Ni", "Ni", "Ni", "Ni", "Ni", "Ni", "Ni", "Ni", "Ni", "Ni", "Ni", "Ni", "Ni", "Ni", "Ni", "Ni", "Ni", "Ni", "Ni", "Ni", "Ni", "Ni", "Ni", "Ni", "Ni", "Ni", "Ni", "Ni", "Ni", "Ni", "Ni", "Ni", "Ni", "Ni", "Ni", "Ni", "Ni", "Ni", "Ni", "Ni", "Ni", "Ni", "Ni", "Ni", "Ni", "Ni", "Ni", "Ni", "Ni", "Ni", "Ni", "Ni", "Ni", "Ni", "Ni", "Ni", "Ni", "Ni", "Br", "Ni", "Ni", "Ni", "Ni", "Ni", "Ni", "Ni", "Ni", "Ni", "Ni", "Ni", "Ni", "Ni", "Ni", "Ni", "Ni", "Ni", "Ni", "Ni", "Ni", "Ni", "Ni", "Ni", "Ni", "Ni", "Ni", "Ni", "Ni", "Ni", "Ni", "Ni", "Ni"], "cell": [[7.378801, 0.0, 0.0], [0.0, 7.378801, 0.0], [0.0, 0.0, 19.057389]], "positions": [[3.074453, 4.977826, 14.383436], [4.30444, 1.27299, 15.42687], [3.074659, 3.259692, 15.898464], [4.304449, 5.370217, 16.414152], [3.073792, 7.370872, 17.045249], [4.304019, 2.052189, 17.655149], [3.074126, 4.121965, 18.172525], [4.304338, 6.148263, 18.765388], [0.617024, 0.807654, 0.306845], [1.845874, 2.89217, 0.859973], [0.617659, 4.926548, 1.449457], [1.845874, 6.95191, 2.061833], [0.625286, 1.653211, 2.567362], [1.845874, 3.720235, 3.181636], [0.617538, 5.694212, 3.858881], [1.845874, 0.42795, 4.319704], [1.845874, 6.962362, 13.900043], [3.075317, 1.703308, 13.399398], [1.845874, 3.704135, 12.764242], [3.075128, 5.768322, 12.147841], [1.845874, 0.460671, 11.631406], [3.073445, 2.488847, 11.038305], [1.845874, 4.53212, 10.448973], [3.074147, 6.609274, 9.886846], [1.845874, 1.263154, 9.292738], [3.069078, 3.312559, 8.721054], [1.845874, 5.382699, 8.180312], [3.077411, 0.041904, 7.552237], [1.845874, 2.054931, 6.94334], [3.060864, 4.166071, 6.428393], [1.845874, 6.158126, 5.911844], [3.013337, 2.445116, 4.851825], [5.535275, 4.977514, 14.384197], [6.76611, 1.27299, 15.42687], [5.535275, 3.258087, 15.895697], [6.7661, 5.370217, 16.414152], [5.535275, 7.370262, 17.040757], [6.76653, 2.052189, 17.655149], [5.535275, 4.120447, 18.168953], [6.766212, 6.148263, 18.765388], [3.074725, 0.807654, 0.306845], [4.303519, 2.887672, 0.847541], [3.07409, 4.926548, 1.449457], [4.300696, 6.939386, 2.033003], [3.066463, 1.653211, 2.567362], [4.275723, 3.726029, 3.13586], [3.074211, 5.694212, 3.858881], [4.257469, 0.390693, 4.279988], [4.305466, 6.960066, 13.901483], [5.535275, 1.702114, 13.40179], [4.304322, 3.702838, 12.768441], [5.535275, 5.764996, 12.149353], [4.304011, 0.457753, 11.632404], [5.535275, 2.486285, 11.049605], [4.304481, 4.528475, 10.456011], [5.535275, 6.607202, 9.895465], [4.305552, 1.259453, 9.309334], [5.535275, 3.298487, 8.744875], [4.301511, 5.378272, 8.190316], [5.535275, 0.039567, 7.566995], [4.259863, 2.07101, 7.019636], [5.535275, 4.180259, 6.512802], [4.312067, 6.147115, 5.910566], [5.535275, 2.4479, 4.916631], [0.617295, 4.977826, 14.383436], [1.845874, 1.27332, 15.430126], [0.617089, 3.259692, 15.898464], [1.845874, 5.374389, 16.41548], [0.617957, 7.370872, 17.045249], [1.845874, 2.052786, 17.662439], [0.617623, 4.121965, 18.172525], [1.845874, 6.149745, 18.783564], [5.535275, 0.80017, 0.287695], [6.767031, 2.887672, 0.847541], [5.535275, 4.919152, 1.439345], [6.769854, 6.939386, 2.033003], [5.535275, 1.619924, 2.50836], [6.794827, 3.726029, 3.13586], [5.535275, 5.730857, 3.819085], [6.81308, 0.390693, 4.279988], [6.765084, 6.960066, 13.901483], [0.616432, 1.703308, 13.399398], [6.766227, 3.702838, 12.768441], [0.61662, 5.768322, 12.147841], [6.766539, 0.457753, 11.632404], [0.618304, 2.488847, 11.038305], [6.766069, 4.528475, 10.456011], [0.617601, 6.609274, 9.886846], [6.764998, 1.259453, 9.309334], [0.622671, 3.312559, 8.721054], [6.769039, 5.378272, 8.190316], [0.614337, 0.041904, 7.552237], [6.810687, 2.07101, 7.019636], [0.630884, 4.166071, 6.428393], [6.758483, 6.147115, 5.910566], [0.678412, 2.445116, 4.851825]]}}, {"cell": "Σ9(221) tilt boundary with one Br", "site": "in place of one Ni, 0.1 Å from site 2, with like sites only 2.46 Å apart, 11 neighbours at 2.31–2.96 Å and the next at 3.38", "energy_from_the_grain_eV": -1.065, "dft_version": "0.2.0", "k_mesh": [5, 5, 2], "energy_eV": -558084.0057815885, "stress_GPa": [[0.0624, -0.0, -0.0], [-0.0, -1.7184, -0.3031], [-0.0, -0.3031, -2.1758]], "total_site_moment_bohr_magnetons": 74.71, "start_made_by": "relaxation in the learned potential PET-OMat", "start_angstrom": {"symbols": ["Ni", "Ni", "Ni", "Ni", "Ni", "Ni", "Ni", "Ni", "Ni", "Ni", "Ni", "Ni", "Ni", "Ni", "Ni", "Ni", "Ni", "Ni", "Ni", "Ni", "Ni", "Ni", "Ni", "Ni", "Ni", "Ni", "Ni", "Ni", "Ni", "Ni", "Ni", "Ni", "Ni", "Ni", "Ni", "Ni", "Ni", "Ni", "Ni", "Ni", "Ni", "Ni", "Ni", "Ni", "Ni", "Ni", "Ni", "Ni", "Ni", "Ni", "Ni", "Ni", "Ni", "Ni", "Ni", "Ni", "Ni", "Ni", "Ni", "Ni", "Ni", "Ni", "Ni", "Ni", "Ni", "Ni", "Br", "Ni", "Ni", "Ni", "Ni", "Ni", "Ni", "Ni", "Ni", "Ni", "Ni", "Ni", "Ni", "Ni", "Ni", "Ni", "Ni", "Ni", "Ni", "Ni", "Ni", "Ni", "Ni", "Ni", "Ni", "Ni", "Ni", "Ni", "Ni", "Ni"], "cell": [[7.378801, 0.0, 0.0], [0.0, 7.378801, 0.0], [0.0, 0.0, 19.057389]], "positions": [[3.089959, 4.951375, 14.357683], [4.305475, 1.250306, 15.44462], [3.125175, 3.271241, 15.934882], [4.305475, 5.417953, 16.418423], [3.096584, 7.412274, 17.130233], [4.305475, 2.082171, 17.714068], [3.075161, 4.17064, 18.203365], [4.305475, 6.176983, 18.834149], [0.616074, 0.84399, 0.379142], [1.845152, 2.934894, 0.913294], [0.616074, 4.963657, 1.50242], [1.846102, 6.990954, 2.110694], [0.616074, 1.685407, 2.62325], [1.845539, 3.743028, 3.235539], [0.616074, 5.742003, 3.862469], [1.84636, 0.474734, 4.386883], [1.850061, 6.921971, 13.833357], [3.074836, 1.672047, 13.377223], [1.848959, 3.669956, 12.713375], [3.079956, 5.727304, 12.105418], [1.852949, 0.422752, 11.57596], [3.076345, 2.456172, 10.995751], [1.846977, 4.493399, 10.397239], [3.077666, 6.577792, 9.846728], [1.846669, 1.23595, 9.251073], [3.076259, 3.264595, 8.659341], [1.846562, 5.342643, 8.144459], [3.07633, 0.022694, 7.524584], [1.846204, 2.021963, 6.885977], [3.075848, 4.145395, 6.396343], [1.845969, 6.129336, 5.901032], [3.076459, 2.464621, 4.855138], [5.520991, 4.951375, 14.357683], [6.732991, 1.163678, 15.432486], [5.485774, 3.271241, 15.934882], [6.73003, 5.518196, 16.398569], [5.514366, 7.412274, 17.130233], [6.733743, 2.055699, 17.748983], [5.535789, 4.17064, 18.203365], [6.760684, 6.189615, 18.831285], [3.081563, 0.838883, 0.380153], [4.305475, 2.932449, 0.906455], [3.07459, 4.960081, 1.503179], [4.305475, 6.989808, 2.108177], [3.07574, 1.686522, 2.621775], [4.305475, 3.742577, 3.23261], [3.076237, 5.740182, 3.865157], [4.305475, 0.473585, 4.384952], [4.305475, 6.952755, 13.872192], [5.536114, 1.672047, 13.377223], [4.305475, 3.666089, 12.733162], [5.530993, 5.727304, 12.105418], [4.305475, 0.427236, 11.595634], [5.534605, 2.456172, 10.995751], [4.305475, 4.490092, 10.403792], [5.533283, 6.577792, 9.846728], [4.305475, 1.235792, 9.25817], [5.53469, 3.264595, 8.659341], [4.305475, 5.340957, 8.146335], [5.534619, 0.022694, 7.524584], [4.305475, 2.021261, 6.887531], [5.535102, 4.145395, 6.396343], [4.305475, 6.12961, 5.902231], [5.53449, 2.464621, 4.855138], [0.616074, 4.961168, 14.355151], [1.877958, 1.163678, 15.432486], [0.616074, 3.212284, 15.854387], [1.88092, 5.518196, 16.398569], [0.616074, 7.416774, 17.13762], [1.877206, 2.055699, 17.748983], [0.616074, 4.189433, 18.217533], [1.850266, 6.189615, 18.831285], [5.529386, 0.838883, 0.380153], [6.765798, 2.934894, 0.913294], [5.536359, 4.960081, 1.503179], [6.764848, 6.990954, 2.110694], [5.53521, 1.686522, 2.621775], [6.76541, 3.743028, 3.235539], [5.534713, 5.740182, 3.865157], [6.764589, 0.474734, 4.386883], [6.760889, 6.921971, 13.833357], [0.616074, 1.616473, 13.315631], [6.76199, 3.669956, 12.713375], [0.616074, 5.72719, 12.094626], [6.758001, 0.422752, 11.57596], [0.616074, 2.457027, 10.986102], [6.763973, 4.493399, 10.397239], [0.616074, 6.578226, 9.841864], [6.76428, 1.23595, 9.251073], [0.616074, 3.265696, 8.657596], [6.764387, 5.342643, 8.144459], [0.616074, 0.02331, 7.52206], [6.764745, 2.021963, 6.885977], [0.616074, 4.145982, 6.39526], [6.76498, 6.129336, 5.901032], [0.616074, 2.464125, 4.855831]]}, "relaxed_by_dft_angstrom": {"symbols": ["Ni", "Ni", "Ni", "Ni", "Ni", "Ni", "Ni", "Ni", "Ni", "Ni", "Ni", "Ni", "Ni", "Ni", "Ni", "Ni", "Ni", "Ni", "Ni", "Ni", "Ni", "Ni", "Ni", "Ni", "Ni", "Ni", "Ni", "Ni", "Ni", "Ni", "Ni", "Ni", "Ni", "Ni", "Ni", "Ni", "Ni", "Ni", "Ni", "Ni", "Ni", "Ni", "Ni", "Ni", "Ni", "Ni", "Ni", "Ni", "Ni", "Ni", "Ni", "Ni", "Ni", "Ni", "Ni", "Ni", "Ni", "Ni", "Ni", "Ni", "Ni", "Ni", "Ni", "Ni", "Ni", "Ni", "Br", "Ni", "Ni", "Ni", "Ni", "Ni", "Ni", "Ni", "Ni", "Ni", "Ni", "Ni", "Ni", "Ni", "Ni", "Ni", "Ni", "Ni", "Ni", "Ni", "Ni", "Ni", "Ni", "Ni", "Ni", "Ni", "Ni", "Ni", "Ni", "Ni"], "cell": [[7.378801, 0.0, 0.0], [0.0, 7.378801, 0.0], [0.0, 0.0, 19.057389]], "positions": [[3.092328, 4.951911, 14.353895], [4.305475, 1.256469, 15.444569], [3.137241, 3.279205, 15.939412], [4.305475, 5.424789, 16.420259], [3.095662, 7.411667, 17.128067], [4.305475, 2.075181, 17.719328], [3.077414, 4.171695, 18.210087], [4.305475, 6.178583, 18.835296], [0.616074, 0.840894, 0.380477], [1.844106, 2.9351, 0.913953], [0.616074, 4.96529, 1.506216], [1.845709, 6.990866, 2.113665], [0.616074, 1.684816, 2.623782], [1.845752, 3.741205, 3.238648], [0.616074, 5.740573, 3.860854], [1.846562, 0.475359, 4.387689], [1.853413, 6.927686, 13.841321], [3.075571, 1.668889, 13.372401], [1.849747, 3.672153, 12.708379], [3.079711, 5.727203, 12.104806], [1.853511, 0.423206, 11.57724], [3.07617, 2.456765, 10.995105], [1.846918, 4.494157, 10.395629], [3.077605, 6.577174, 9.844777], [1.846787, 1.235269, 9.250572], [3.075683, 3.264853, 8.658132], [1.846241, 5.342565, 8.143274], [3.076393, 0.022927, 7.524052], [1.845999, 2.022415, 6.886456], [3.075622, 4.146034, 6.392994], [1.845106, 6.130259, 5.900865], [3.076297, 2.462333, 4.856532], [5.518622, 4.951911, 14.353895], [6.729111, 1.160131, 15.437085], [5.473709, 3.279205, 15.939412], [6.725794, 5.523829, 16.399156], [5.515287, 7.411667, 17.128067], [6.733501, 2.055747, 17.755079], [5.533536, 4.171695, 18.210087], [6.760558, 6.187731, 18.831592], [3.080051, 0.83797, 0.381281], [4.305475, 2.932363, 0.909044], [3.074636, 4.959902, 1.506678], [4.305475, 6.989828, 2.108035], [3.07523, 1.685909, 2.622287], [4.305475, 3.741665, 3.234756], [3.076402, 5.739045, 3.867098], [4.305475, 0.473685, 4.385898], [4.305475, 6.954081, 13.868111], [5.535379, 1.668889, 13.372401], [4.305475, 3.66581, 12.73074], [5.531239, 5.727203, 12.104806], [4.305475, 0.426929, 11.590839], [5.53478, 2.456765, 10.995105], [4.305475, 4.489909, 10.401348], [5.533344, 6.577174, 9.844777], [4.305475, 1.235537, 9.255321], [5.535267, 3.264853, 8.658132], [4.305475, 5.339662, 8.144298], [5.534556, 0.022927, 7.524052], [4.305475, 2.022444, 6.88737], [5.535328, 4.146034, 6.392994], [4.305475, 6.13058, 5.902184], [5.534652, 2.462333, 4.856532], [0.616074, 4.970209, 14.353399], [1.881838, 1.160131, 15.437085], [0.616074, 3.187387, 15.819533], [1.885155, 5.523829, 16.399156], [0.616074, 7.408581, 17.13271], [1.877448, 2.055747, 17.755079], [0.616074, 4.193519, 18.218093], [1.850391, 6.187731, 18.831592], [5.530899, 0.83797, 0.381281], [6.766844, 2.9351, 0.913953], [5.536314, 4.959902, 1.506678], [6.765241, 6.990866, 2.113665], [5.53572, 1.685909, 2.622287], [6.765198, 3.741205, 3.238648], [5.534547, 5.739045, 3.867098], [6.764388, 0.475359, 4.387689], [6.757537, 6.927686, 13.841321], [0.616074, 1.614459, 13.309395], [6.761202, 3.672153, 12.708379], [0.616074, 5.725905, 12.097352], [6.757438, 0.423206, 11.57724], [0.616074, 2.456714, 10.98728], [6.764031, 4.494157, 10.395629], [0.616074, 6.577948, 9.844845], [6.764162, 1.235269, 9.250572], [0.616074, 3.26526, 8.657287], [6.764709, 5.342565, 8.143274], [0.616074, 0.023204, 7.522584], [6.764951, 2.022415, 6.886456], [0.616074, 4.146522, 6.39288], [6.765843, 6.130259, 5.900865], [0.616074, 2.462428, 4.857263]]}}, {"cell": "Σ9(221) tilt boundary with one Br", "site": "in place of one Ni, 0.3 Å from site 4, with like sites only 2.46 Å apart, 11 neighbours at 2.38–2.82 Å and the next at 3.24", "energy_from_the_grain_eV": -0.736, "dft_version": "0.2.0", "k_mesh": [5, 5, 2], "energy_eV": -558083.6758989474, "stress_GPa": [[-0.2593, -0.0, -0.0], [-0.0, -2.0987, 0.0061], [-0.0, 0.0061, -2.1998]], "total_site_moment_bohr_magnetons": 74.76, "start_made_by": "relaxation in the learned potential PET-OMat", "start_angstrom": {"symbols": ["Ni", "Ni", "Ni", "Ni", "Ni", "Ni", "Ni", "Ni", "Ni", "Ni", "Ni", "Ni", "Ni", "Ni", "Ni", "Ni", "Ni", "Ni", "Ni", "Ni", "Ni", "Ni", "Ni", "Ni", "Ni", "Ni", "Ni", "Ni", "Ni", "Ni", "Ni", "Ni", "Ni", "Ni", "Ni", "Ni", "Ni", "Ni", "Ni", "Ni", "Ni", "Ni", "Ni", "Ni", "Ni", "Ni", "Ni", "Ni", "Ni", "Ni", "Ni", "Ni", "Ni", "Ni", "Ni", "Ni", "Ni", "Ni", "Ni", "Br", "Ni", "Ni", "Ni", "Ni", "Ni", "Ni", "Ni", "Ni", "Ni", "Ni", "Ni", "Ni", "Ni", "Ni", "Ni", "Ni", "Ni", "Ni", "Ni", "Ni", "Ni", "Ni", "Ni", "Ni", "Ni", "Ni", "Ni", "Ni", "Ni", "Ni", "Ni", "Ni", "Ni", "Ni", "Ni", "Ni"], "cell": [[7.378801, 0.0, 0.0], [0.0, 7.378801, 0.0], [0.0, 0.0, 19.057389]], "positions": [[3.073359, 4.972001, 14.391472], [4.304708, 1.279015, 15.437462], [3.075294, 3.265959, 15.917474], [4.305198, 5.379709, 16.428056], [3.075624, 7.38063, 17.058443], [4.305066, 2.064374, 17.675342], [3.075303, 4.134011, 18.193812], [4.30541, 6.163702, 18.787844], [0.61668, 0.824234, 0.319216], [1.845874, 2.903765, 0.88008], [0.616894, 4.936329, 1.469634], [1.845874, 6.974613, 2.061634], [0.619089, 1.667867, 2.583141], [1.845874, 3.719124, 3.207035], [0.623275, 5.727044, 3.818412], [1.845874, 0.457443, 4.349001], [1.845874, 6.956127, 13.901056], [3.074494, 1.687122, 13.400659], [1.845874, 3.691718, 12.768662], [3.076401, 5.750507, 12.147936], [1.845874, 0.438534, 11.623813], [3.070166, 2.478735, 11.049046], [1.845874, 4.516313, 10.444124], [3.079853, 6.584747, 9.876119], [1.845874, 1.251558, 9.294255], [3.060813, 3.276946, 8.707946], [1.845874, 5.34831, 8.162935], [3.030339, 0.026912, 7.553411], [1.845874, 2.041877, 6.903352], [3.056983, 4.142188, 6.398086], [1.845874, 6.129706, 5.886801], [3.074948, 2.444616, 4.841191], [5.535275, 4.970825, 14.39381], [6.765842, 1.279015, 15.437462], [5.535275, 3.265059, 15.918289], [6.765352, 5.379709, 16.428056], [5.535275, 7.38067, 17.05697], [6.765483, 2.064374, 17.675342], [5.535275, 4.133223, 18.193553], [6.765139, 6.163702, 18.787844], [3.075069, 0.824234, 0.319216], [4.304764, 2.90425, 0.879111], [3.074855, 4.936329, 1.469634], [4.305857, 6.969281, 2.048684], [3.072659, 1.667867, 2.583141], [4.303721, 3.720424, 3.206834], [3.068474, 5.727044, 3.818412], [4.299984, 0.453933, 4.296836], [4.304384, 6.954804, 13.909793], [5.535275, 1.686273, 13.403207], [4.304731, 3.688808, 12.779353], [5.535275, 5.743936, 12.160747], [4.30489, 0.438564, 11.635032], [5.535275, 2.475399, 11.052338], [4.303138, 4.504594, 10.452764], [5.535275, 6.563996, 9.91215], [4.285372, 1.265535, 9.343452], [5.535275, 3.281846, 8.718894], [4.282147, 5.296932, 8.17704], [5.535275, 0.145928, 7.322487], [4.265286, 2.136321, 6.917346], [5.535275, 4.158562, 6.404003], [4.2637, 6.09408, 5.849939], [5.535275, 2.455465, 4.8411], [0.618389, 4.972001, 14.391472], [1.845874, 1.276515, 15.436632], [0.616455, 3.265959, 15.917474], [1.845874, 5.380164, 16.429219], [0.616124, 7.38063, 17.058443], [1.845874, 2.064409, 17.675194], [0.616446, 4.134011, 18.193812], [1.845874, 6.164748, 18.790825], [5.535275, 0.82497, 0.317132], [6.765786, 2.90425, 0.879111], [5.535275, 4.934543, 1.467851], [6.764692, 6.969281, 2.048684], [5.535275, 1.670211, 2.580286], [6.766829, 3.720424, 3.206834], [5.535275, 5.729344, 3.818562], [6.770566, 0.453933, 4.296836], [6.766165, 6.954804, 13.909793], [0.617255, 1.687122, 13.400659], [6.765819, 3.688808, 12.779353], [0.615347, 5.750507, 12.147936], [6.76566, 0.438564, 11.635032], [0.621583, 2.478735, 11.049046], [6.767412, 4.504594, 10.452764], [0.611896, 6.584747, 9.876119], [6.785178, 1.265535, 9.343452], [0.630935, 3.276946, 8.707946], [6.788402, 5.296932, 8.17704], [0.66141, 0.026912, 7.553411], [6.805264, 2.136321, 6.917346], [0.634766, 4.142188, 6.398086], [6.80685, 6.09408, 5.849939], [0.616801, 2.444616, 4.841191]]}, "relaxed_by_dft_angstrom": {"symbols": ["Ni", "Ni", "Ni", "Ni", "Ni", "Ni", "Ni", "Ni", "Ni", "Ni", "Ni", "Ni", "Ni", "Ni", "Ni", "Ni", "Ni", "Ni", "Ni", "Ni", "Ni", "Ni", "Ni", "Ni", "Ni", "Ni", "Ni", "Ni", "Ni", "Ni", "Ni", "Ni", "Ni", "Ni", "Ni", "Ni", "Ni", "Ni", "Ni", "Ni", "Ni", "Ni", "Ni", "Ni", "Ni", "Ni", "Ni", "Ni", "Ni", "Ni", "Ni", "Ni", "Ni", "Ni", "Ni", "Ni", "Ni", "Ni", "Ni", "Br", "Ni", "Ni", "Ni", "Ni", "Ni", "Ni", "Ni", "Ni", "Ni", "Ni", "Ni", "Ni", "Ni", "Ni", "Ni", "Ni", "Ni", "Ni", "Ni", "Ni", "Ni", "Ni", "Ni", "Ni", "Ni", "Ni", "Ni", "Ni", "Ni", "Ni", "Ni", "Ni", "Ni", "Ni", "Ni", "Ni"], "cell": [[7.378801, 0.0, 0.0], [0.0, 7.378801, 0.0], [0.0, 0.0, 19.057389]], "positions": [[3.072113, 4.973554, 14.393151], [4.30452, 1.277955, 15.438914], [3.075082, 3.263834, 15.91392], [4.305522, 5.377612, 16.428215], [3.075968, 7.379212, 17.058129], [4.305135, 2.06371, 17.674872], [3.074729, 4.133006, 18.191545], [4.30557, 6.161759, 18.785383], [0.617386, 0.822285, 0.317179], [1.845874, 2.902542, 0.878854], [0.617044, 4.934781, 1.467681], [1.845874, 6.971982, 2.061714], [0.619206, 1.664866, 2.581585], [1.845874, 3.717259, 3.204906], [0.62155, 5.726987, 3.81329], [1.845874, 0.457024, 4.351249], [1.845874, 6.956967, 13.903115], [3.07461, 1.691246, 13.40524], [1.845874, 3.692366, 12.765518], [3.07725, 5.752377, 12.151765], [1.845874, 0.439859, 11.628332], [3.070194, 2.48078, 11.051945], [1.845874, 4.521218, 10.448069], [3.081195, 6.586269, 9.880676], [1.845874, 1.254417, 9.29396], [3.061181, 3.278114, 8.713636], [1.845874, 5.350591, 8.167801], [3.022228, 0.025169, 7.555648], [1.845874, 2.042977, 6.90712], [3.055839, 4.139667, 6.403477], [1.845874, 6.122185, 5.885779], [3.075526, 2.443687, 4.841008], [5.535275, 4.972098, 14.395567], [6.766029, 1.277955, 15.438914], [5.535275, 3.263167, 15.916225], [6.765028, 5.377612, 16.428215], [5.535275, 7.379308, 17.056567], [6.765415, 2.06371, 17.674872], [5.535275, 4.131531, 18.192387], [6.76498, 6.161759, 18.785383], [3.074362, 0.822285, 0.317179], [4.304684, 2.903388, 0.877696], [3.074704, 4.934781, 1.467681], [4.306992, 6.966893, 2.043935], [3.072543, 1.664866, 2.581585], [4.301687, 3.719196, 3.205118], [3.070198, 5.726987, 3.81329], [4.299359, 0.451031, 4.287504], [4.304577, 6.955567, 13.91171], [5.535275, 1.68691, 13.405235], [4.305993, 3.690853, 12.783649], [5.535275, 5.744696, 12.166486], [4.304261, 0.441543, 11.638359], [5.535275, 2.476288, 11.054882], [4.304048, 4.508437, 10.454667], [5.535275, 6.568183, 9.916828], [4.283255, 1.266152, 9.35006], [5.535275, 3.283813, 8.724548], [4.28099, 5.293383, 8.181102], [5.535275, 0.166811, 7.269012], [4.259218, 2.1421, 6.919522], [5.535275, 4.159015, 6.407239], [4.255634, 6.085197, 5.845003], [5.535275, 2.464376, 4.834169], [0.619635, 4.973554, 14.393151], [1.845874, 1.275081, 15.437962], [0.616666, 3.263834, 15.91392], [1.845874, 5.378783, 16.428105], [0.61578, 7.379212, 17.058129], [1.845874, 2.063627, 17.674451], [0.61702, 4.133006, 18.191545], [1.845874, 6.163314, 18.789268], [5.535275, 0.823116, 0.315464], [6.765866, 2.903388, 0.877696], [5.535275, 4.932385, 1.466736], [6.763558, 6.966893, 2.043935], [5.535275, 1.669844, 2.578752], [6.768863, 3.719196, 3.205118], [5.535275, 5.730567, 3.820297], [6.771191, 0.451031, 4.287504], [6.765973, 6.955567, 13.91171], [0.617138, 1.691246, 13.40524], [6.764557, 3.690853, 12.783649], [0.614499, 5.752377, 12.151765], [6.766288, 0.441543, 11.638359], [0.621555, 2.48078, 11.051945], [6.766502, 4.508437, 10.454667], [0.610553, 6.586269, 9.880676], [6.787295, 1.266152, 9.35006], [0.630568, 3.278114, 8.713636], [6.78956, 5.293383, 8.181102], [0.669521, 0.025169, 7.555648], [6.811332, 2.1421, 6.919522], [0.635909, 4.139667, 6.403477], [6.814916, 6.085197, 5.845003], [0.616222, 2.443687, 4.841008]]}}, {"cell": "clean Σ5(100) twist boundary", "dft_version": "0.2.0", "k_mesh": [4, 4, 2], "energy_eV": -584519.1276178955, "stress_GPa": [[1.8382, 0.0, -0.0], [0.0, 1.8382, -0.0], [-0.0, -0.0, 0.2944]], "total_site_moment_bohr_magnetons": 81.76, "start_made_by": "relaxation in the learned potential PET-OMat", "start_angstrom": {"symbols": ["Ni", "Ni", "Ni", "Ni", "Ni", "Ni", "Ni", "Ni", "Ni", "Ni", "Ni", "Ni", "Ni", "Ni", "Ni", "Ni", "Ni", "Ni", "Ni", "Ni", "Ni", "Ni", "Ni", "Ni", "Ni", "Ni", "Ni", "Ni", "Ni", "Ni", "Ni", "Ni", "Ni", "Ni", "Ni", "Ni", "Ni", "Ni", "Ni", "Ni", "Ni", "Ni", "Ni", "Ni", "Ni", "Ni", "Ni", "Ni", "Ni", "Ni", "Ni", "Ni", "Ni", "Ni", "Ni", "Ni", "Ni", "Ni", "Ni", "Ni", "Ni", "Ni", "Ni", "Ni", "Ni", "Ni", "Ni", "Ni", "Ni", "Ni", "Ni", "Ni", "Ni", "Ni", "Ni", "Ni", "Ni", "Ni", "Ni", "Ni", "Ni", "Ni", "Ni", "Ni", "Ni", "Ni", "Ni", "Ni", "Ni", "Ni", "Ni", "Ni", "Ni", "Ni", "Ni", "Ni", "Ni", "Ni", "Ni", "Ni"], "cell": [[7.378801, -2.4596, 0.0], [2.4596, 7.378801, 0.0], [0.0, 0.0, 17.910358]], "positions": [[7.440753, 2.481685, 14.490384], [2.401467, 2.464454, 14.490384], [2.470125, 4.872627, 14.490384], [4.92111, 2.47307, 14.270208], [7.372094, 0.073512, 14.490384], [8.627154, 3.716359, 16.165516], [3.704799, 3.686226, 16.165516], [6.13742, 1.259913, 16.165516], [1.215066, 1.22978, 16.165516], [8.61051, 1.243269, 16.227133], [7.38071, -2.446131, 0.010575], [7.368825, 0.003515, 0.010575], [7.370756, 2.484954, 0.010575], [2.471463, 2.461185, 0.010575], [2.473394, 4.942624, 0.010575], [1.215066, 1.22978, 1.765991], [8.61051, 1.243269, 1.704374], [8.627154, 3.716359, 1.765991], [3.704799, 3.686226, 1.765991], [6.13742, 1.259913, 1.765991], [2.401467, 2.464454, 3.441123], [2.470125, 4.872627, 3.441123], [7.38071, -2.446131, 3.661299], [7.372094, 0.073512, 3.441123], [7.440753, 2.481685, 3.441123], [2.750388, 5.713415, 12.396301], [7.091832, -0.767276, 12.396301], [6.599965, 2.761948, 12.396301], [8.61051, 1.243269, 12.616478], [3.242254, 2.184191, 12.396301], [6.909568, 1.00253, 10.72117], [1.472448, 2.001927, 10.72117], [8.369771, 2.944212, 10.72117], [2.932652, 3.943609, 10.72117], [7.38071, -2.446131, 10.659552], [8.61051, 1.243269, 8.965753], [3.184296, 2.223574, 8.965753], [2.711005, 5.655456, 8.965753], [7.131214, -0.709317, 8.965753], [6.657924, 2.722565, 8.965753], [2.932652, 3.943609, 7.210337], [4.92111, 2.47307, 7.271954], [6.909568, 1.00253, 7.210337], [1.472448, 2.001927, 7.210337], [8.369771, 2.944212, 7.210337], [7.091832, -0.767276, 5.535205], [6.599965, 2.761948, 5.535205], [8.61051, 1.243269, 5.315029], [3.242254, 2.184191, 5.535205], [2.750388, 5.713415, 5.535205], [2.521552, 0.022085, 14.490384], [7.320667, 4.924054, 14.490384], [4.929725, -0.046574, 14.490384], [7.38071, -2.446131, 14.270208], [4.912494, 4.992713, 14.490384], [3.707953, 1.256759, 16.165516], [6.164399, -1.232974, 16.165516], [3.67782, 6.179113, 16.165516], [6.134266, 3.68938, 16.165516], [3.69131, -1.216331, 16.227133], [4.92111, 2.47307, 0.010575], [4.909225, 4.922716, 0.010575], [2.451556, 0.025354, 0.010575], [7.390664, 4.920785, 0.010575], [4.932995, 0.023423, 0.010575], [6.134266, 3.68938, 1.765991], [3.69131, -1.216331, 1.704374], [3.707953, 1.256759, 1.765991], [6.164399, -1.232974, 1.765991], [3.67782, 6.179113, 1.765991], [7.320667, 4.924054, 3.441123], [4.929725, -0.046574, 3.441123], [4.92111, 2.47307, 3.661299], [4.912494, 4.992713, 3.441123], [2.521552, 0.022085, 3.441123], [5.209988, 0.794214, 12.396301], [4.632232, 4.151925, 12.396301], [1.680764, 0.302347, 12.396301], [3.69131, -1.216331, 12.616478], [8.161455, 4.643792, 12.396301], [4.449968, 5.921731, 10.72117], [6.391649, 4.461528, 10.72117], [3.450571, 0.484611, 10.72117], [5.392252, -0.975592, 10.72117], [4.92111, 2.47307, 10.659552], [3.69131, -1.216331, 8.965753], [8.103496, 4.683174, 8.965753], [5.170605, 0.736255, 8.965753], [4.671614, 4.209884, 8.965753], [1.738723, 0.262965, 8.965753], [5.392252, -0.975592, 7.210337], [7.38071, -2.446131, 7.271954], [4.449968, 5.921731, 7.210337], [6.391649, 4.461528, 7.210337], [3.450571, 0.484611, 7.210337], [4.632232, 4.151925, 5.535205], [1.680764, 0.302347, 5.535205], [3.69131, -1.216331, 5.315029], [8.161455, 4.643792, 5.535205], [5.209988, 0.794214, 5.535205]]}, "relaxed_by_dft_angstrom": {"symbols": ["Ni", "Ni", "Ni", "Ni", "Ni", "Ni", "Ni", "Ni", "Ni", "Ni", "Ni", "Ni", "Ni", "Ni", "Ni", "Ni", "Ni", "Ni", "Ni", "Ni", "Ni", "Ni", "Ni", "Ni", "Ni", "Ni", "Ni", "Ni", "Ni", "Ni", "Ni", "Ni", "Ni", "Ni", "Ni", "Ni", "Ni", "Ni", "Ni", "Ni", "Ni", "Ni", "Ni", "Ni", "Ni", "Ni", "Ni", "Ni", "Ni", "Ni", "Ni", "Ni", "Ni", "Ni", "Ni", "Ni", "Ni", "Ni", "Ni", "Ni", "Ni", "Ni", "Ni", "Ni", "Ni", "Ni", "Ni", "Ni", "Ni", "Ni", "Ni", "Ni", "Ni", "Ni", "Ni", "Ni", "Ni", "Ni", "Ni", "Ni", "Ni", "Ni", "Ni", "Ni", "Ni", "Ni", "Ni", "Ni", "Ni", "Ni", "Ni", "Ni", "Ni", "Ni", "Ni", "Ni", "Ni", "Ni", "Ni", "Ni"], "cell": [[7.378801, -2.4596, 0.0], [2.4596, 7.378801, 0.0], [0.0, 0.0, 17.910358]], "positions": [[7.438631, 2.476388, 14.48722], [2.403589, 2.469751, 14.48722], [2.464828, 4.874749, 14.48722], [4.92111, 2.47307, 14.270593], [7.377391, 0.07139, 14.48722], [8.626785, 3.713868, 16.164908], [3.702307, 3.686595, 16.164908], [6.139912, 1.259544, 16.164908], [1.215434, 1.232271, 16.164908], [8.61051, 1.24327, 16.226609], [7.38071, -2.446131, 0.010574], [7.368129, 0.004478, 0.010574], [7.371718, 2.485651, 0.010574], [2.470501, 2.460488, 0.010574], [2.474091, 4.941661, 0.010574], [1.215434, 1.232271, 1.766598], [8.61051, 1.24327, 1.704898], [8.626785, 3.713868, 1.766598], [3.702307, 3.686595, 1.766598], [6.139912, 1.259544, 1.766598], [2.403589, 2.469751, 3.444287], [2.464828, 4.874749, 3.444287], [7.38071, -2.446131, 3.660914], [7.377391, 0.07139, 3.444287], [7.438631, 2.476388, 3.444287], [2.744877, 5.714895, 12.399466], [7.097343, -0.768756, 12.399466], [6.598485, 2.756437, 12.399466], [8.61051, 1.24327, 12.616093], [3.243735, 2.189702, 12.399466], [6.907353, 1.003731, 10.721777], [1.471248, 1.999712, 10.721777], [8.370971, 2.946427, 10.721777], [2.934866, 3.942408, 10.721777], [7.38071, -2.446131, 10.660077], [8.61051, 1.24327, 8.965753], [3.184647, 2.222439, 8.965753], [2.71214, 5.655807, 8.965753], [7.13008, -0.709668, 8.965753], [6.657572, 2.7237, 8.965753], [2.934866, 3.942408, 7.209729], [4.92111, 2.47307, 7.27143], [6.907353, 1.003731, 7.209729], [1.471248, 1.999712, 7.209729], [8.370971, 2.946427, 7.209729], [7.097343, -0.768756, 5.532041], [6.598485, 2.756437, 5.532041], [8.61051, 1.24327, 5.315414], [3.243735, 2.189702, 5.532041], [2.744877, 5.714895, 5.532041], [2.51943, 0.016788, 14.48722], [7.322789, 4.929351, 14.48722], [4.924429, -0.044452, 14.48722], [7.38071, -2.446131, 14.270593], [4.917791, 4.990591, 14.48722], [3.707585, 1.254267, 16.164908], [6.161908, -1.232606, 16.164908], [3.680312, 6.178745, 16.164908], [6.134635, 3.691872, 16.164908], [3.69131, -1.216331, 16.226609], [4.92111, 2.47307, 0.010574], [4.908528, 4.923678, 0.010574], [2.452518, 0.026051, 0.010574], [7.389702, 4.920088, 0.010574], [4.933691, 0.022461, 0.010574], [6.134635, 3.691872, 1.766598], [3.69131, -1.216331, 1.704898], [3.707585, 1.254267, 1.766598], [6.161908, -1.232606, 1.766598], [3.680312, 6.178745, 1.766598], [7.322789, 4.929351, 3.444287], [4.924429, -0.044452, 3.444287], [4.92111, 2.47307, 3.660914], [4.917791, 4.990591, 3.444287], [2.51943, 0.016788, 3.444287], [5.204477, 0.795695, 12.399466], [4.637742, 4.150444, 12.399466], [1.679284, 0.296837, 12.399466], [3.69131, -1.216331, 12.616093], [8.162935, 4.649302, 12.399466], [4.447753, 5.922931, 10.721777], [6.390448, 4.459313, 10.721777], [3.451771, 0.486826, 10.721777], [5.394467, -0.976792, 10.721777], [4.92111, 2.47307, 10.660077], [3.69131, -1.216331, 8.965753], [8.103848, 4.68204, 8.965753], [5.17174, 0.736607, 8.965753], [4.670479, 4.209532, 8.965753], [1.738372, 0.264099, 8.965753], [5.394467, -0.976792, 7.209729], [7.38071, -2.446131, 7.27143], [4.447753, 5.922931, 7.209729], [6.390448, 4.459313, 7.209729], [3.451771, 0.486826, 7.209729], [4.637742, 4.150444, 5.532041], [1.679284, 0.296837, 5.532041], [3.69131, -1.216331, 5.315414], [8.162935, 4.649302, 5.532041], [5.204477, 0.795695, 5.532041]]}}, {"cell": "Σ5(100) twist boundary with one Br", "site": "in place of one Ni, 0.2 Å from site 1, with like sites only 2.27 Å apart, 10 neighbours at 2.28–2.72 Å and the next at 3.19", "energy_from_the_grain_eV": -1.271, "dft_version": "0.2.0", "k_mesh": [4, 4, 2], "energy_eV": -581464.8361959367, "stress_GPa": [[0.4553, -0.108, 0.0894], [-0.108, 0.2063, -0.3369], [0.0894, -0.3369, -1.2079]], "total_site_moment_bohr_magnetons": 79.73, "start_made_by": "relaxation in the learned potential PET-OMat", "start_angstrom": {"symbols": ["Ni", "Ni", "Ni", "Ni", "Ni", "Ni", "Ni", "Ni", "Ni", "Ni", "Ni", "Ni", "Ni", "Ni", "Ni", "Ni", "Ni", "Ni", "Ni", "Ni", "Ni", "Ni", "Ni", "Ni", "Ni", "Ni", "Br", "Ni", "Ni", "Ni", "Ni", "Ni", "Ni", "Ni", "Ni", "Ni", "Ni", "Ni", "Ni", "Ni", "Ni", "Ni", "Ni", "Ni", "Ni", "Ni", "Ni", "Ni", "Ni", "Ni", "Ni", "Ni", "Ni", "Ni", "Ni", "Ni", "Ni", "Ni", "Ni", "Ni", "Ni", "Ni", "Ni", "Ni", "Ni", "Ni", "Ni", "Ni", "Ni", "Ni", "Ni", "Ni", "Ni", "Ni", "Ni", "Ni", "Ni", "Ni", "Ni", "Ni", "Ni", "Ni", "Ni", "Ni", "Ni", "Ni", "Ni", "Ni", "Ni", "Ni", "Ni", "Ni", "Ni", "Ni", "Ni", "Ni", "Ni", "Ni", "Ni", "Ni"], "cell": [[7.378801, -2.4596, 0.0], [2.4596, 7.378801, 0.0], [0.0, 0.0, 17.910358]], "positions": [[7.429762, 2.587735, 14.482149], [2.418162, 2.53169, 14.514358], [2.438634, 4.921302, 14.530355], [4.923986, 2.508554, 14.287751], [7.355509, 0.184114, 14.517092], [8.59988, 3.770024, 16.205312], [3.688993, 3.744071, 16.190025], [6.119113, 1.333701, 16.191712], [1.198446, 1.290107, 16.178134], [8.585279, 1.304344, 16.246269], [7.362216, -2.385771, 0.026567], [7.348463, 0.059781, 0.023122], [7.348663, 2.542452, 0.030102], [2.444991, 2.518086, 0.02737], [2.453528, 4.993106, 0.03182], [1.19378, 1.287512, 1.784114], [8.583608, 1.292536, 1.717095], [8.608485, 3.768577, 1.770812], [3.684777, 3.73835, 1.780477], [6.123009, 1.310977, 1.777397], [2.391364, 2.525137, 3.44514], [2.436331, 4.922858, 3.43353], [7.375365, -2.417234, 3.661882], [7.346822, 0.122373, 3.469048], [7.428541, 2.534298, 3.451708], [2.823514, 5.664862, 12.408996], [7.145799, -0.870476, 12.510189], [6.591593, 2.658456, 12.373036], [8.700803, 1.3361, 12.632909], [3.245887, 2.172837, 12.413121], [6.906982, 0.986594, 10.666964], [1.524632, 1.970769, 10.677277], [8.396119, 2.888653, 10.700971], [2.968327, 3.910524, 10.709173], [7.407411, -2.554633, 10.615945], [8.631664, 1.19625, 8.947392], [3.206897, 2.183349, 8.941629], [2.736944, 5.595836, 8.937896], [7.146628, -0.76352, 8.959605], [6.67251, 2.684304, 8.942698], [2.954076, 3.897845, 7.190081], [4.931572, 2.423968, 7.258627], [6.9272, 0.956842, 7.208586], [1.4903, 1.956838, 7.199553], [8.390575, 2.90305, 7.19793], [7.123006, -0.807659, 5.530819], [6.609748, 2.704497, 5.544391], [8.623304, 1.22547, 5.315343], [3.25587, 2.135207, 5.50856], [2.772531, 5.677506, 5.529128], [2.49987, 0.077037, 14.511969], [7.293348, 5.01633, 14.532498], [4.863821, 0.03602, 14.548108], [7.377417, -2.496957, 14.360569], [4.87717, 5.04476, 14.475624], [3.681496, 1.318145, 16.203026], [6.139397, -1.168116, 16.186872], [3.666588, 6.224084, 16.200069], [6.109218, 3.753637, 16.182078], [3.654532, -1.16165, 16.255268], [4.902158, 2.533859, 0.03154], [4.887603, 4.976014, 0.033825], [2.428256, 0.083438, 0.032551], [7.365646, 4.977582, 0.027573], [4.914191, 0.077884, 0.02612], [6.115514, 3.745282, 1.785569], [3.666559, -1.165671, 1.715492], [3.688345, 1.308872, 1.770575], [6.145624, -1.1795, 1.776307], [3.66285, 6.232286, 1.778889], [7.312568, 4.985655, 3.443994], [4.895325, 0.00344, 3.43159], [4.915814, 2.500067, 3.662024], [4.889642, 5.042199, 3.46715], [2.508601, 0.075154, 3.451545], [5.143744, 0.773224, 12.404087], [4.688215, 4.103996, 12.39478], [1.77144, 0.199427, 12.364062], [3.696486, -1.26205, 12.620632], [8.136695, 4.481819, 12.467073], [4.492811, 5.859531, 10.690073], [6.420142, 4.390221, 10.713773], [3.47455, 0.448599, 10.694568], [5.383239, -1.044197, 10.701331], [4.922545, 2.428564, 10.639387], [3.715876, -1.270703, 8.947909], [8.123808, 4.631407, 8.951328], [5.186345, 0.685125, 8.949408], [4.695028, 4.15889, 8.944939], [1.760779, 0.217821, 8.948961], [5.414728, -1.023684, 7.194257], [7.393366, -2.492859, 7.26297], [4.473958, 5.878248, 7.204615], [6.413644, 4.414338, 7.196258], [3.472016, 0.44324, 7.200017], [4.663026, 4.11105, 5.527303], [1.688904, 0.247263, 5.544252], [3.704635, -1.232623, 5.315033], [8.176234, 4.597948, 5.507907], [5.233316, 0.755185, 5.527853]]}, "relaxed_by_dft_angstrom": {"symbols": ["Ni", "Ni", "Ni", "Ni", "Ni", "Ni", "Ni", "Ni", "Ni", "Ni", "Ni", "Ni", "Ni", "Ni", "Ni", "Ni", "Ni", "Ni", "Ni", "Ni", "Ni", "Ni", "Ni", "Ni", "Ni", "Ni", "Br", "Ni", "Ni", "Ni", "Ni", "Ni", "Ni", "Ni", "Ni", "Ni", "Ni", "Ni", "Ni", "Ni", "Ni", "Ni", "Ni", "Ni", "Ni", "Ni", "Ni", "Ni", "Ni", "Ni", "Ni", "Ni", "Ni", "Ni", "Ni", "Ni", "Ni", "Ni", "Ni", "Ni", "Ni", "Ni", "Ni", "Ni", "Ni", "Ni", "Ni", "Ni", "Ni", "Ni", "Ni", "Ni", "Ni", "Ni", "Ni", "Ni", "Ni", "Ni", "Ni", "Ni", "Ni", "Ni", "Ni", "Ni", "Ni", "Ni", "Ni", "Ni", "Ni", "Ni", "Ni", "Ni", "Ni", "Ni", "Ni", "Ni", "Ni", "Ni", "Ni", "Ni"], "cell": [[7.378801, -2.4596, 0.0], [2.4596, 7.378801, 0.0], [0.0, 0.0, 17.910358]], "positions": [[7.431114, 2.608223, 14.481019], [2.419432, 2.540495, 14.52135], [2.433626, 4.921922, 14.533539], [4.920313, 2.513841, 14.285998], [7.354895, 0.208422, 14.529798], [8.600424, 3.776013, 16.211257], [3.690738, 3.749872, 16.193805], [6.113902, 1.343815, 16.19621], [1.202375, 1.292746, 16.179746], [8.582121, 1.310018, 16.249943], [7.36202, -2.378602, 0.028339], [7.34839, 0.064697, 0.025177], [7.346628, 2.548238, 0.031018], [2.442487, 2.523038, 0.030651], [2.453779, 4.999218, 0.032825], [1.192616, 1.292698, 1.786894], [8.580067, 1.299955, 1.716381], [8.608126, 3.775318, 1.769628], [3.683463, 3.744443, 1.781059], [6.120856, 1.317585, 1.778916], [2.390153, 2.534018, 3.444866], [2.432026, 4.928899, 3.431887], [7.373972, -2.413466, 3.660896], [7.342868, 0.129913, 3.471038], [7.427583, 2.544668, 3.451175], [2.829525, 5.652384, 12.408162], [7.152863, -0.906329, 12.547322], [6.593233, 2.649021, 12.369298], [8.709324, 1.328058, 12.63178], [3.251908, 2.155917, 12.419396], [6.905767, 0.989215, 10.64937], [1.528971, 1.973311, 10.673142], [8.395537, 2.880256, 10.695823], [2.97122, 3.906245, 10.70812], [7.406626, -2.567772, 10.607687], [8.632418, 1.188775, 8.94338], [3.208688, 2.180209, 8.93719], [2.737806, 5.590924, 8.935486], [7.148695, -0.766536, 8.958294], [6.672931, 2.681326, 8.936988], [2.954686, 3.894754, 7.186685], [4.930387, 2.417112, 7.255416], [6.931272, 0.951923, 7.205686], [1.492074, 1.950336, 7.197958], [8.39275, 2.898592, 7.195669], [7.126979, -0.813601, 5.527129], [6.611465, 2.696758, 5.546285], [8.624909, 1.220639, 5.315237], [3.257162, 2.125072, 5.503455], [2.776852, 5.670372, 5.529429], [2.505714, 0.088348, 14.507639], [7.287788, 5.02946, 14.538961], [4.8661, 0.046184, 14.55658], [7.371774, -2.509298, 14.371602], [4.873007, 5.054825, 14.469896], [3.679297, 1.325409, 16.207545], [6.137792, -1.161175, 16.195432], [3.666017, 6.23044, 16.198631], [6.108128, 3.761096, 16.184628], [3.651152, -1.152273, 16.257906], [4.899096, 2.542225, 0.034609], [4.887406, 4.981681, 0.03521], [2.426035, 0.087142, 0.037051], [7.364325, 4.983273, 0.028918], [4.913909, 0.084107, 0.029512], [6.114688, 3.750916, 1.788461], [3.662895, -1.160079, 1.716141], [3.687527, 1.315095, 1.769566], [6.144235, -1.173967, 1.776368], [3.660506, 6.237382, 1.781391], [7.310637, 4.99451, 3.44417], [4.891504, 0.009818, 3.429286], [4.914453, 2.503448, 3.661315], [4.884748, 5.049773, 3.470988], [2.508517, 0.085613, 3.452483], [5.149817, 0.76795, 12.401426], [4.689456, 4.094193, 12.395651], [1.77228, 0.187768, 12.352905], [3.690518, -1.26287, 12.617484], [8.128139, 4.459985, 12.47529], [4.493656, 5.850826, 10.682479], [6.420908, 4.384019, 10.711415], [3.474379, 0.44335, 10.689843], [5.379885, -1.046994, 10.696436], [4.920675, 2.421095, 10.633961], [3.716795, -1.278155, 8.944722], [8.125712, 4.629701, 8.949631], [5.186253, 0.678792, 8.943868], [4.696119, 4.152642, 8.939878], [1.762378, 0.214324, 8.947489], [5.417597, -1.027485, 7.190646], [7.393761, -2.498288, 7.261586], [4.477462, 5.873814, 7.203822], [6.416737, 4.408311, 7.193981], [3.473179, 0.437266, 7.197178], [4.666062, 4.104276, 5.523658], [1.688546, 0.239195, 5.545514], [3.705436, -1.23747, 5.31601], [8.177834, 4.590859, 5.503441], [5.239826, 0.747772, 5.527359]]}}, {"cell": "Σ5(100) twist boundary with one Br", "site": "in place of one Ni, 0.3 Å from site 2, 12 neighbours at 2.44–2.86 Å and the next at 3.37", "energy_from_the_grain_eV": -1.09, "dft_version": "0.2.0", "k_mesh": [4, 4, 2], "energy_eV": -581464.6369369905, "stress_GPa": [[0.2665, -0.0, -0.0], [-0.0, 0.2665, 0.0], [-0.0, 0.0, -1.6666]], "total_site_moment_bohr_magnetons": 79.64, "start_made_by": "relaxation in the learned potential PET-OMat", "start_angstrom": {"symbols": ["Ni", "Ni", "Ni", "Br", "Ni", "Ni", "Ni", "Ni", "Ni", "Ni", "Ni", "Ni", "Ni", "Ni", "Ni", "Ni", "Ni", "Ni", "Ni", "Ni", "Ni", "Ni", "Ni", "Ni", "Ni", "Ni", "Ni", "Ni", "Ni", "Ni", "Ni", "Ni", "Ni", "Ni", "Ni", "Ni", "Ni", "Ni", "Ni", "Ni", "Ni", "Ni", "Ni", "Ni", "Ni", "Ni", "Ni", "Ni", "Ni", "Ni", "Ni", "Ni", "Ni", "Ni", "Ni", "Ni", "Ni", "Ni", "Ni", "Ni", "Ni", "Ni", "Ni", "Ni", "Ni", "Ni", "Ni", "Ni", "Ni", "Ni", "Ni", "Ni", "Ni", "Ni", "Ni", "Ni", "Ni", "Ni", "Ni", "Ni", "Ni", "Ni", "Ni", "Ni", "Ni", "Ni", "Ni", "Ni", "Ni", "Ni", "Ni", "Ni", "Ni", "Ni", "Ni", "Ni", "Ni", "Ni", "Ni", "Ni"], "cell": [[7.378801, -2.4596, 0.0], [2.4596, 7.378801, 0.0], [0.0, 0.0, 17.910358]], "positions": [[7.506361, 2.480846, 14.500036], [2.337292, 2.472231, 14.500036], [2.482529, 4.889366, 14.510895], [4.921827, 2.476538, 14.014042], [7.361124, 0.063711, 14.510895], [8.636199, 3.717335, 16.200765], [3.679409, 3.718731, 16.234759], [6.164245, 1.234345, 16.234759], [1.207454, 1.235742, 16.200765], [8.611227, 1.246738, 16.257475], [7.381427, -2.442662, 0.043843], [7.374722, -0.000691, 0.049731], [7.376468, 2.48832, 0.042404], [2.467186, 2.464756, 0.042404], [2.468933, 4.953768, 0.049731], [1.214275, 1.236822, 1.792952], [8.611227, 1.246738, 1.730256], [8.629377, 3.716255, 1.792952], [3.703992, 3.68844, 1.787544], [6.139662, 1.264637, 1.787544], [2.403889, 2.471709, 3.459708], [2.466479, 4.875063, 3.458459], [7.381427, -2.442662, 3.677733], [7.377174, 0.078014, 3.458459], [7.439764, 2.481368, 3.459708], [2.729447, 5.716916, 12.401632], [7.114207, -0.76384, 12.401632], [6.674285, 2.751647, 12.330414], [8.611227, 1.246738, 12.612798], [3.16937, 2.201429, 12.330414], [6.922312, 0.996156, 10.693099], [1.459089, 1.991067, 10.695922], [8.384565, 2.96201, 10.695922], [2.921341, 3.956921, 10.693099], [7.381427, -2.442662, 10.651662], [8.611227, 1.246738, 8.950441], [3.183863, 2.224257, 8.959752], [2.712036, 5.664076, 8.947123], [7.131618, -0.711, 8.947123], [6.65979, 2.728819, 8.959752], [2.937147, 3.945666, 7.207697], [4.921827, 2.476538, 7.273874], [6.906505, 1.007411, 7.207697], [1.472387, 2.006231, 7.204009], [8.371267, 2.946845, 7.204009], [7.094558, -0.764645, 5.535785], [6.596693, 2.758546, 5.538139], [8.611227, 1.246738, 5.32209], [3.246961, 2.19453, 5.538139], [2.749095, 5.717721, 5.535785], [2.508999, 0.03724, 14.510895], [7.334654, 4.915837, 14.510895], [4.926135, -0.107996, 14.500036], [7.381427, -2.442662, 14.284266], [4.91752, 5.061073, 14.500036], [3.679635, 1.23412, 16.234759], [6.162622, -1.237835, 16.200765], [3.681031, 6.190912, 16.200765], [6.16402, 3.718956, 16.234759], [3.692027, -1.212862, 16.257475], [4.921827, 2.476538, 0.02628], [4.910045, 4.931179, 0.042404], [2.444596, 0.023645, 0.049731], [7.399057, 4.929432, 0.049731], [4.933608, 0.021897, 0.042404], [6.133728, 3.694373, 1.787544], [3.692027, -1.212862, 1.730256], [3.709927, 1.258703, 1.787544], [6.161542, -1.231013, 1.792952], [3.682111, 6.18409, 1.792952], [7.320351, 4.931886, 3.458459], [4.926657, -0.041399, 3.459708], [4.921827, 2.476538, 3.673234], [4.916997, 4.994476, 3.459708], [2.523302, 0.02119, 3.458459], [5.196936, 0.724081, 12.330414], [4.646718, 4.228995, 12.330414], [1.681448, 0.284159, 12.401632], [3.692027, -1.212862, 12.612798], [8.162205, 4.668917, 12.401632], [4.436356, 5.939276, 10.695922], [6.402209, 4.477023, 10.693099], [3.441443, 0.476053, 10.693099], [5.407299, -0.9862, 10.695922], [4.921827, 2.476538, 10.643204], [3.692027, -1.212862, 8.950441], [8.109366, 4.68633, 8.947123], [5.174108, 0.738575, 8.959752], [4.669546, 4.214501, 8.959752], [1.734289, 0.266746, 8.947123], [5.392134, -0.972902, 7.204009], [7.381427, -2.442662, 7.260185], [4.451521, 5.925979, 7.204009], [6.390954, 4.461217, 7.207697], [3.452698, 0.49186, 7.207697], [4.639819, 4.151404, 5.538139], [1.680643, 0.303808, 5.535785], [3.692027, -1.212862, 5.32209], [8.16301, 4.649269, 5.535785], [5.203835, 0.801673, 5.538139]]}, "relaxed_by_dft_angstrom": {"symbols": ["Ni", "Ni", "Ni", "Br", "Ni", "Ni", "Ni", "Ni", "Ni", "Ni", "Ni", "Ni", "Ni", "Ni", "Ni", "Ni", "Ni", "Ni", "Ni", "Ni", "Ni", "Ni", "Ni", "Ni", "Ni", "Ni", "Ni", "Ni", "Ni", "Ni", "Ni", "Ni", "Ni", "Ni", "Ni", "Ni", "Ni", "Ni", "Ni", "Ni", "Ni", "Ni", "Ni", "Ni", "Ni", "Ni", "Ni", "Ni", "Ni", "Ni", "Ni", "Ni", "Ni", "Ni", "Ni", "Ni", "Ni", "Ni", "Ni", "Ni", "Ni", "Ni", "Ni", "Ni", "Ni", "Ni", "Ni", "Ni", "Ni", "Ni", "Ni", "Ni", "Ni", "Ni", "Ni", "Ni", "Ni", "Ni", "Ni", "Ni", "Ni", "Ni", "Ni", "Ni", "Ni", "Ni", "Ni", "Ni", "Ni", "Ni", "Ni", "Ni", "Ni", "Ni", "Ni", "Ni", "Ni", "Ni", "Ni", "Ni"], "cell": [[7.378801, -2.4596, 0.0], [2.4596, 7.378801, 0.0], [0.0, 0.0, 17.910358]], "positions": [[7.502289, 2.494845, 14.494346], [2.341365, 2.458232, 14.494346], [2.469299, 4.89067, 14.518409], [4.921827, 2.476538, 13.993726], [7.374354, 0.062407, 14.518409], [8.632757, 3.718766, 16.206995], [3.673077, 3.721786, 16.243356], [6.170577, 1.23129, 16.243356], [1.210897, 1.23431, 16.206995], [8.611227, 1.246738, 16.257841], [7.381427, -2.442662, 0.048776], [7.376754, -0.002546, 0.055155], [7.37475, 2.487615, 0.046293], [2.468904, 2.465462, 0.046293], [2.4669, 4.955622, 0.055155], [1.215034, 1.235774, 1.796899], [8.611227, 1.246738, 1.731373], [8.628619, 3.717303, 1.796899], [3.703835, 3.687075, 1.790747], [6.139819, 1.266001, 1.790747], [2.404311, 2.471217, 3.46102], [2.466015, 4.874476, 3.459543], [7.381427, -2.442662, 3.681664], [7.377638, 0.0786, 3.459543], [7.439343, 2.481859, 3.46102], [2.745875, 5.715557, 12.410004], [7.097779, -0.762481, 12.410004], [6.67288, 2.742958, 12.310686], [8.611227, 1.246738, 12.61688], [3.170774, 2.210118, 12.310686], [6.92393, 0.987465, 10.684124], [1.458455, 1.991863, 10.696475], [8.385199, 2.961213, 10.696475], [2.919723, 3.965611, 10.684124], [7.381427, -2.442662, 10.656431], [8.611227, 1.246738, 8.947202], [3.181808, 2.225068, 8.955032], [2.710188, 5.666433, 8.945174], [7.133465, -0.713357, 8.945174], [6.661845, 2.728009, 8.955032], [2.936306, 3.946585, 7.206126], [4.921827, 2.476538, 7.273935], [6.907347, 1.006492, 7.206126], [1.47158, 2.005863, 7.202334], [8.372073, 2.947214, 7.202334], [7.093996, -0.764448, 5.534894], [6.596595, 2.758815, 5.538862], [8.611227, 1.246738, 5.321659], [3.247058, 2.194261, 5.538862], [2.749658, 5.717525, 5.534894], [2.507695, 0.024011, 14.518409], [7.335958, 4.929066, 14.518409], [4.940133, -0.103924, 14.494346], [7.381427, -2.442662, 14.285675], [4.90352, 5.057, 14.494346], [3.676579, 1.227788, 16.243356], [6.164055, -1.234392, 16.206995], [3.679599, 6.187468, 16.206995], [6.167075, 3.725288, 16.243356], [3.692027, -1.212862, 16.257841], [4.921827, 2.476538, 0.02512], [4.91075, 4.929462, 0.046293], [2.442743, 0.021611, 0.055155], [7.400911, 4.931465, 0.055155], [4.932903, 0.023615, 0.046293], [6.132364, 3.69453, 1.790747], [3.692027, -1.212862, 1.731373], [3.71129, 1.258546, 1.790747], [6.162592, -1.230254, 1.796899], [3.681062, 6.183331, 1.796899], [7.319765, 4.93235, 3.459543], [4.927148, -0.040978, 3.46102], [4.921827, 2.476538, 3.675016], [4.916506, 4.994054, 3.46102], [2.523889, 0.020727, 3.459543], [5.188247, 0.725485, 12.310686], [4.655407, 4.227591, 12.310686], [1.682808, 0.300586, 12.410004], [3.692027, -1.212862, 12.61688], [8.160846, 4.65249, 12.410004], [4.437152, 5.93991, 10.696475], [6.4109, 4.478642, 10.684124], [3.432754, 0.474435, 10.684124], [5.406502, -0.986834, 10.696475], [4.921827, 2.476538, 10.623934], [3.692027, -1.212862, 8.947202], [8.111722, 4.688177, 8.945174], [5.173297, 0.73652, 8.955032], [4.670356, 4.216557, 8.955032], [1.731932, 0.2649, 8.945174], [5.392502, -0.973708, 7.202334], [7.381427, -2.442662, 7.257658], [4.451151, 5.926785, 7.202334], [6.391873, 4.462059, 7.206126], [3.451781, 0.491018, 7.206126], [4.63955, 4.151307, 5.538862], [1.68084, 0.304369, 5.534894], [3.692027, -1.212862, 5.321659], [8.162813, 4.648708, 5.534894], [5.204104, 0.80177, 5.538862]]}}], "run_times": ["r²SCAN equation of state in the DFT code (1 atoms): 30 s on 16 vCPUs (AMD EPYC).", "vibrations with the learned potential PET-OMat (108 atoms): 71 s on 16 vCPUs (AMD EPYC).", "search for sites, and vibrations, with the learned potential PET-OMat, 4 runs (88 to 108 atoms): 118 to 190 s each on 16 vCPUs (AMD EPYC, Intel Xeon).", "r²SCAN relaxation, 4 runs (100 to 108 atoms): 260 to 760 s each on 16 vCPUs (AMD EPYC).", "search for the boundary's structure with the learned potential PET-OMat, 3 runs (88 to 100 atoms): 43 to 80 s each on 16 vCPUs (AMD EPYC, Intel Xeon).", "r²SCAN relaxation, 9 runs (88 to 100 atoms): 182 to 1,914 s each on 60 vCPUs (AMD EPYC)."]}